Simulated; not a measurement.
{"series": "On fluorides and fluorinated surfaces, Hhfac hands one hfac to a metal atom, and leaves with one of the surface's halogen atoms", "what_changes": "the surface", "about": "These values are gathered from the members' own records, and the series may have further members that aren't given here. A pair of members is compared in the methods that have both. The methods disagree on it if two put it in opposite orders, each by more than any stated margin, and it's otherwise too close to tell if one is within that margin. Signs are counted likewise. A percentage is null where the mean size is within the margin. Agreement between methods doesn't show that they're right.", "quantities": [{"quantity": "the barrier from the lowest earlier minimum on the surface to the saddle, in eV", "methods_and_checks": ["A model of a step in thermal atomic layer etching. Materials and reagents are varied systematically, so this pair needn't be a known or workable etch. A star marks what is bound to the surface. Each gas is the one written molecule, though some would condense or form dimers, as those of Al and Ga do strongly. Plane-wave PAW DFT on slabs in the DFT code, with no zero-point terms. A learned potential proposed the structures, r²SCAN+rVV10 converged them, and any other method is a single point on those. This sort missed our check against the temperatures at which chlorosilanes begin to exchange Cl for F on fluoride powders, which tests only an order. Over 14 cases, the path's highest point over the free reagent in r²SCAN+rVV10 put 16 of 22 like pairs (73%) in the measured order, where the mark was 75% and chance gives 50%. No other reagent or sort of surface was tested. Si(CH₃)₄, which doesn't react, lay above SiCl₄ on 5 of the 5 fluorides that have both values, where the mark was 5 of 6. No single step's measured barrier was found. RPBE has no dispersion term, so can put a state that dispersion binds, as it does a large adsorbed molecule, far too high. The methods' agreement is therefore also counted without it. A search with twice the effort and another seed led DFT to a highest saddle or a product over 0.1 eV lower in 8 of 28 repeated cases (by up to 1.19 eV), and to another sort of outcome in 3. On bare oxides alone, it found a lower one in 4 of 7. "], "members": [{"member": "CaF₂(111)", "note": "F* + Hhfac → hfac* + HF. hfac is hexafluoroacetylacetonate. H goes to a bridging F that isn't bonded to that Ca atom. The path rises with no saddle."}, {"member": "GaF₃(01-12) at its fivefold site", "note": "F* + Hhfac → hfac* + HF. hfac is hexafluoroacetylacetonate. H goes to a terminal F that isn't bonded to that Ga atom. A learned potential found a lower route with no saddle. Its own record lists a doubt.", "r²SCAN+rVV10": 1.65, "HSE06-D3(BJ)": 1.66, "rev-vdW-DF2": 1.66, "RPBE": 1.8, "ωB97M-V": 1.63}, {"member": "GaF₃(01-12) with one added GaF₃ unit", "note": "F* + Hhfac → hfac* + HF. hfac is hexafluoroacetylacetonate. H goes to a terminal F of the same Ga atom. The path also pulls the metal atom from its site. The path starts with the metal atom's site already opened, whose barrier is unknown. No path was converged up to one of its minima, so a higher saddle may lie there. Its own record lists a doubt. It counts from the gas bound at another site.", "r²SCAN+rVV10": 1.48, "HSE06-D3(BJ)": 1.26, "rev-vdW-DF2": 1.16, "RPBE": 0.62, "ωB97M-V": 1.38}, {"member": "GaN(0001), with three F for every four top Ga atoms", "note": "F* + Hhfac → hfac* + HF. hfac is hexafluoroacetylacetonate. H goes to a bridging F that isn't bonded to that Ga atom. The path starts after a move of one of the surface's F, whose barrier is unknown. In r²SCAN+rVV10 this path's own products lie 0.4 eV above the saddle. Other bonds have also changed by the path's end. Its own record lists a doubt.", "r²SCAN+rVV10": 0.44, "HSE06-D3(BJ)": 0.31, "rev-vdW-DF2": 0.36, "RPBE": 0.17, "ωB97M-V": 0.42}, {"member": "HfF₄(-111)", "note": "F* + Hhfac → hfac* + HF. hfac is hexafluoroacetylacetonate. H goes to a terminal F of the same Hf atom.", "r²SCAN+rVV10": 0.74, "HSE06-D3(BJ)": 0.73, "rev-vdW-DF2": 0.66, "RPBE": 0.35, "ωB97M-V": 0.79}, {"member": "HfF₄(100)", "note": "F* + Hhfac → hfac* + HF. hfac is hexafluoroacetylacetonate. H goes to a terminal F of the same Hf atom. In r²SCAN+rVV10 this path's own products lie 0.2 eV above the saddle.", "r²SCAN+rVV10": 0.6, "HSE06-D3(BJ)": 0.62, "rev-vdW-DF2": 0.57, "RPBE": 0.61, "ωB97M-V": 0.6}, {"member": "HfF₄(100) with one added HfF₄ unit", "note": "No reliable value was found."}, {"member": "InF₃(01-12)", "note": "F* + Hhfac → hfac* + HF. hfac is hexafluoroacetylacetonate. H goes to a bridging F of the same In atom. In r²SCAN+rVV10 this path's own products lie 0.9 eV above the saddle. Its own record lists a doubt.", "r²SCAN+rVV10": 0.47, "HSE06-D3(BJ)": 0.58, "rev-vdW-DF2": 0.53, "RPBE": 0.81, "ωB97M-V": 0.39}, {"member": "LaF₃(0001)", "note": "F* + Hhfac → hfac* + HF. hfac is hexafluoroacetylacetonate. H goes to a bridging F of the same La atom. Its path's highest saddle is another motion's."}, {"member": "LiF(100)", "note": "F* + Hhfac → hfac* + HF. hfac is hexafluoroacetylacetonate. H goes to a bridging F that isn't bonded to that Li atom. The path rises with no saddle."}, {"member": "MgF₂(110)", "note": "F* + Hhfac → hfac* + HF. hfac is hexafluoroacetylacetonate. H goes to a bridging F that isn't bonded to that Mg atom. In r²SCAN+rVV10 this path's own products lie 1.2 eV above the saddle. Only a part of the step has a saddle."}, {"member": "SnF₄(001)", "note": "No reliable value was found."}, {"member": "YF₃(010)", "note": "F* + Hhfac → hfac* + HF. hfac is hexafluoroacetylacetonate. H goes to a bridging F of the same Y atom. In r²SCAN+rVV10 this path's own products lie 0.7 eV above the saddle. Its own record lists a doubt.", "r²SCAN+rVV10": 0.69, "HSE06-D3(BJ)": 0.63, "rev-vdW-DF2": 0.64, "RPBE": 0.54, "ωB97M-V": 0.74}, {"member": "ZnF₂(110)", "note": "F* + Hhfac → hfac* + HF. hfac is hexafluoroacetylacetonate. H goes to a bridging F that isn't bonded to that Zn atom. The path rises with no saddle."}, {"member": "ZnF₂(110) with one added ZnF₂ unit", "note": "F* + Hhfac → hfac* + HF. hfac is hexafluoroacetylacetonate. H goes to a bridging F of the same Zn atom.", "r²SCAN+rVV10": 0.68, "HSE06-D3(BJ)": 0.56, "rev-vdW-DF2": 0.54, "RPBE": 0.06, "ωB97M-V": 0.66}, {"member": "amorphous AlF₃", "note": "F* + Hhfac → hfac* + HF. hfac is hexafluoroacetylacetonate. H goes to a terminal F of the same Al atom. In r²SCAN+rVV10 this path's own products lie 0.5 eV above the saddle. No path was converged up to one of its minima, so a higher saddle may lie there. Its own record lists a doubt. It counts from the gas bound at another site.", "r²SCAN+rVV10": 1.68, "HSE06-D3(BJ)": 1.7, "rev-vdW-DF2": 1.65, "RPBE": 1.64, "ωB97M-V": 1.6}, {"member": "amorphous AlOF", "note": "F* + Hhfac → hfac* + HF. hfac is hexafluoroacetylacetonate. H goes to a terminal F of the same Al atom. No path was found."}, {"member": "amorphous Al₂O₃ with 7.2 F per nm²", "note": "F* + Hhfac → hfac* + HF. hfac is hexafluoroacetylacetonate. H goes to a terminal F of the same Al atom. In r²SCAN+rVV10 another proposed path, which wasn't followed, has a saddle 0.5 eV lower. It's on the prepared surface, which can rebuild to a lower form. Its own record lists a doubt. It counts from the gas bound at another site.", "r²SCAN+rVV10": 1.2, "HSE06-D3(BJ)": 1.22, "rev-vdW-DF2": 1.17, "RPBE": 1.29, "ωB97M-V": 1.23}, {"member": "amorphous HfF₄", "note": "F* + Hhfac → hfac* + HF. hfac is hexafluoroacetylacetonate. H goes to a terminal F of the same Hf atom. In r²SCAN+rVV10 this path's own products lie 0.5 eV above the saddle. Its path's highest saddle is another motion's."}, {"member": "amorphous HfOF₂", "note": "F* + Hhfac → hfac* + HF. hfac is hexafluoroacetylacetonate. H goes to a bridging F of the same Hf atom. In r²SCAN+rVV10 this path's own products lie 0.4 eV above the saddle. No path was converged up to one of its minima, so a higher saddle may lie there. Its starting surface lies 0.2 eV above its lowest form. Its own record lists a doubt. It counts from the gas bound at another site.", "r²SCAN+rVV10": 1.37, "HSE06-D3(BJ)": 1.45, "rev-vdW-DF2": 1.34, "RPBE": 1.23, "ωB97M-V": 1.45}, {"member": "amorphous HfO₂ with 6.7 F per nm²", "note": "F* + Hhfac → hfac* + HF. hfac is hexafluoroacetylacetonate. H goes to a terminal F of the same Hf atom. No path was converged up to one of its minima, so a higher saddle may lie there. In r²SCAN+rVV10 another proposed path, which wasn't followed, has a saddle 0.3 eV lower. The whole face can rebuild to a lower form. Its starting surface lies 0.2 eV above its lowest form. Its own record lists a doubt. It counts from the gas bound at another site.", "r²SCAN+rVV10": 1.05, "HSE06-D3(BJ)": 1.08, "rev-vdW-DF2": 0.98, "RPBE": 0.48, "ωB97M-V": 1.12}, {"member": "amorphous SiO₂ with 4.1 F per nm²", "note": "F* + Hhfac → hfac* + HF. hfac is hexafluoroacetylacetonate. H goes to a terminal F of the same Si atom. In r²SCAN+rVV10 this path's own products lie 0.3 eV above the saddle. It's on the prepared surface, which can rebuild to a lower form. Its own record lists a doubt.", "r²SCAN+rVV10": 1.28, "HSE06-D3(BJ)": 1.32, "rev-vdW-DF2": 1.28, "RPBE": 1.4, "ωB97M-V": 1.36}, {"member": "amorphous ZrF₄", "note": "F* + Hhfac → hfac* + HF. hfac is hexafluoroacetylacetonate. H goes to a terminal F that isn't bonded to that Zr atom. In r²SCAN+rVV10 this path's own products lie 0.6 eV above the saddle. Its path's highest saddle is another motion's."}, {"member": "fluorinated bixbyite In₂O₃(111), with 3.4 F per nm²", "note": "F* + Hhfac → hfac* + HF. hfac is hexafluoroacetylacetonate. H goes to a bridging F that isn't bonded to that In atom. In the surface after, the ligand is on other atoms. No saddle was found on its path, and the barrier is unknown."}, {"member": "fluorinated bixbyite Y₂O₃(111), with 3.1 F per nm²", "note": "F* + Hhfac → hfac* + HF. hfac is hexafluoroacetylacetonate. H goes to a bridging F that isn't bonded to that Y atom. Once the gas had left, the ligand moved to another atom. The path rises with no saddle."}, {"member": "fluorinated monoclinic HfO₂(-111), with 18.3 F per nm²", "note": "F* + Hhfac → hfac* + HF. hfac is hexafluoroacetylacetonate. H goes to a terminal F of the same Hf atom. It's on the prepared surface, which can rebuild to a lower form. Its own record lists a doubt. It counts from the gas bound at another site.", "r²SCAN+rVV10": 1.24, "HSE06-D3(BJ)": 1.23, "rev-vdW-DF2": 1.17, "RPBE": 1.29, "ωB97M-V": 1.18}, {"member": "fluorinated monoclinic ZrO₂(-111), with 18.0 F per nm²", "note": "F* + Hhfac → hfac* + HF. hfac is hexafluoroacetylacetonate. H goes to a terminal F of the same Zr atom. It's on the prepared surface, which can rebuild to a lower form. Its own record lists a doubt. It counts from the gas bound at another site. ", "r²SCAN+rVV10": 1.22, "HSE06-D3(BJ)": 1.2, "rev-vdW-DF2": 1.16, "RPBE": 1.26, "ωB97M-V": 1.24}, {"member": "fluorinated rutile SnO₂(110), with 9.3 F per nm²", "note": "F* + Hhfac → hfac* + HF. hfac is hexafluoroacetylacetonate. H goes to a terminal F of the same Sn atom. In r²SCAN+rVV10 this path's own products lie 0.2 eV above the saddle. The gap all but closes on the way. Its own record lists a doubt.", "r²SCAN+rVV10": 0.95, "HSE06-D3(BJ)": 1.05, "rev-vdW-DF2": 0.97, "RPBE": 1.51}, {"member": "fluorinated wurtzite ZnO(10-10), with 11.9 F per nm²", "note": "F* + Hhfac → hfac* + HF. hfac is hexafluoroacetylacetonate. H goes to a bridging F of the same Zn atom. In r²SCAN+rVV10 this path's own products lie 0.2 eV above the saddle. It's on the prepared surface, which can rebuild to a lower form. Its own record lists a doubt.", "r²SCAN+rVV10": 0.45, "HSE06-D3(BJ)": 0.33, "rev-vdW-DF2": 0.31, "RPBE": -0.04, "ωB97M-V": 0.48}, {"member": "fluorinated α-Al₂O₃(0001), with 10.2 F per nm²", "note": "F* + Hhfac → hfac* + HF. hfac is hexafluoroacetylacetonate. H goes to a terminal F of the same Al atom. It's on the prepared surface, which can rebuild to a lower form. Its own record lists a doubt.", "r²SCAN+rVV10": 0.69, "HSE06-D3(BJ)": 0.77, "rev-vdW-DF2": 0.72, "RPBE": 1.01, "ωB97M-V": 0.69}, {"member": "fluorinated α-Al₂O₃(0001), with 15.3 F per nm²", "note": "F* + Hhfac → hfac* + HF. hfac is hexafluoroacetylacetonate. H goes to a bridging F that isn't bonded to that Al atom. Once the gas had left, the ligand moved to another atom. No saddle was found on its path, and the barrier is unknown."}, {"member": "fluorinated β-Ga₂O₃(010), with 11.6 F per nm²", "note": "F* + Hhfac → hfac* + HF. hfac is hexafluoroacetylacetonate. H goes to a terminal F that isn't bonded to that Ga atom. In r²SCAN+rVV10 this path's own products lie 0.3 eV above the saddle. It's on the prepared surface, which can rebuild to a lower form. Its own record lists a doubt.", "r²SCAN+rVV10": 0.68, "HSE06-D3(BJ)": 0.76, "rev-vdW-DF2": 0.74, "RPBE": 0.98, "ωB97M-V": 0.75}, {"member": "α-AlF₃(01-12) at its fivefold site", "note": "F* + Hhfac → hfac* + HF. hfac is hexafluoroacetylacetonate. H goes to a terminal F that isn't bonded to that Al atom. No path was found."}, {"member": "α-AlF₃(01-12) at its sixfold site", "note": "F* + Hhfac → hfac* + HF. hfac is hexafluoroacetylacetonate. H goes to a terminal F of the same Al atom. Its own record lists a doubt.", "r²SCAN+rVV10": 1.37, "HSE06-D3(BJ)": 1.58, "rev-vdW-DF2": 1.47, "RPBE": 1.97, "ωB97M-V": 1.41}, {"member": "α-AlF₃(01-12) with one added AlF₃ unit", "note": "F* + Hhfac → hfac* + HF. hfac is hexafluoroacetylacetonate. H goes to a terminal F of the same Al atom. In r²SCAN+rVV10 this path's own products lie 0.3 eV above the saddle. No path was converged up to one of its minima, so a higher saddle may lie there. Its path ends far above the lowest product."}, {"member": "α-AlF₃(11-20)", "note": "F* + Hhfac → hfac* + HF. hfac is hexafluoroacetylacetonate. H goes to a terminal F of the same Al atom. Its own record lists a doubt.", "r²SCAN+rVV10": 1.34, "HSE06-D3(BJ)": 1.4, "rev-vdW-DF2": 1.35, "RPBE": 1.25, "ωB97M-V": 1.34}, {"member": "α-cristobalite SiO₂(101) with 4.9 F per nm²", "note": "F* + Hhfac → hfac* + HF. hfac is hexafluoroacetylacetonate. H goes to a terminal F of the same Si atom. In r²SCAN+rVV10 this path's own products lie 0.1 eV above the saddle. Its own record lists a doubt.", "r²SCAN+rVV10": 1.27, "HSE06-D3(BJ)": 1.37, "rev-vdW-DF2": 1.32, "RPBE": 1.8, "ωB97M-V": 1.3}, {"member": "β-Si₃N₄(0001) with 6.0 F and 6.0 NH per nm²", "note": "F* + Hhfac → hfac* + HF. hfac is hexafluoroacetylacetonate. H goes to a terminal F of the same Si atom. Its own record lists a doubt.", "r²SCAN+rVV10": 2.18, "HSE06-D3(BJ)": 2.27, "rev-vdW-DF2": 2.12, "RPBE": 2.61, "ωB97M-V": 2.23}, {"member": "β-ZrF₄(-111)", "note": "F* + Hhfac → hfac* + HF. hfac is hexafluoroacetylacetonate. H goes to a terminal F of the same Zr atom. Its own record lists a doubt. It counts from the gas bound at another site.", "r²SCAN+rVV10": 0.86, "HSE06-D3(BJ)": 0.92, "rev-vdW-DF2": 0.89, "RPBE": 0.88, "ωB97M-V": 0.93}, {"member": "β-ZrF₄(100)", "note": "F* + Hhfac → hfac* + HF. hfac is hexafluoroacetylacetonate. H goes to a terminal F of the same Zr atom. In r²SCAN+rVV10 this path's own products lie 0.2 eV above the saddle.", "r²SCAN+rVV10": 0.6, "HSE06-D3(BJ)": 0.63, "rev-vdW-DF2": 0.57, "RPBE": 0.62, "ωB97M-V": 0.62}, {"member": "β-ZrF₄(100) with one added ZrF₄ unit", "note": "F* + Hhfac → hfac* + HF. hfac is hexafluoroacetylacetonate. H goes to a terminal F of the same Zr atom. A learned potential found a lower route with no saddle. Its path's highest saddle is another motion's."}], "agreement": {"margin": 0.03, "all methods but RPBE": {"on_each_member's_sign": {"agree": 25, "disagree": 0}, "on_each_pair's_order": {"agree": 261, "disagree": 15, "too_close_to_tell": 24}}, "all methods": {"on_each_member's_sign": {"agree": 24, "disagree": 1}, "on_each_pair's_order": {"agree": 221, "disagree": 62, "too_close_to_tell": 17}}, "HSE06-D3(BJ) against r²SCAN+rVV10": {"on_each_member's_sign": {"agree": 25, "disagree": 0}, "on_each_pair's_order": {"agree": 266, "disagree": 8, "too_close_to_tell": 26}, "mean_difference": 0.018, "mean_absolute_difference_as_percent_of_the_mean_size": 7.0, "mean_absolute_difference_in_changes_between_members_as_percent_of_their_mean_size": 19.8}, "rev-vdW-DF2 against r²SCAN+rVV10": {"on_each_member's_sign": {"agree": 25, "disagree": 0}, "on_each_pair's_order": {"agree": 264, "disagree": 7, "too_close_to_tell": 29}, "mean_difference": -0.034, "mean_absolute_difference_as_percent_of_the_mean_size": 6.1, "mean_absolute_difference_in_changes_between_members_as_percent_of_their_mean_size": 17.3}, "ωB97M-V against r²SCAN+rVV10": {"on_each_member's_sign": {"agree": 24, "disagree": 0}, "on_each_pair's_order": {"agree": 253, "disagree": 2, "too_close_to_tell": 21}, "mean_difference": 0.0129, "mean_absolute_difference_as_percent_of_the_mean_size": 4.2, "mean_absolute_difference_in_changes_between_members_as_percent_of_their_mean_size": 11.5}, "RPBE against r²SCAN+rVV10": {"on_each_member's_sign": {"agree": 24, "disagree": 1}, "on_each_pair's_order": {"agree": 221, "disagree": 55, "too_close_to_tell": 24}, "mean_difference": -0.0016, "mean_absolute_difference_as_percent_of_the_mean_size": 27.5, "mean_absolute_difference_in_changes_between_members_as_percent_of_their_mean_size": 84.9}}}, {"quantity": "the largest rise on the whole way from the reactants to the products, any desorption included, in eV", "methods_and_checks": ["A model of a step in thermal atomic layer etching. Materials and reagents are varied systematically, so this pair needn't be a known or workable etch. A star marks what is bound to the surface. Each gas is the one written molecule, though some would condense or form dimers, as those of Al and Ga do strongly. Plane-wave PAW DFT on slabs in the DFT code, with no zero-point terms. A learned potential proposed the structures, r²SCAN+rVV10 converged them, and any other method is a single point on those. This sort missed our check against the temperatures at which chlorosilanes begin to exchange Cl for F on fluoride powders, which tests only an order. Over 14 cases, the path's highest point over the free reagent in r²SCAN+rVV10 put 16 of 22 like pairs (73%) in the measured order, where the mark was 75% and chance gives 50%. No other reagent or sort of surface was tested. Si(CH₃)₄, which doesn't react, lay above SiCl₄ on 5 of the 5 fluorides that have both values, where the mark was 5 of 6. No single step's measured barrier was found. RPBE has no dispersion term, so can put a state that dispersion binds, as it does a large adsorbed molecule, far too high. The methods' agreement is therefore also counted without it. A search with twice the effort and another seed led DFT to a highest saddle or a product over 0.1 eV lower in 8 of 28 repeated cases (by up to 1.19 eV), and to another sort of outcome in 3. On bare oxides alone, it found a lower one in 4 of 7. "], "members": [{"member": "CaF₂(111)", "note": "F* + Hhfac → hfac* + HF. hfac is hexafluoroacetylacetonate. H goes to a bridging F that isn't bonded to that Ca atom. The path was followed only to where the leaving halogen is still bonded to the surface, so a saddle may follow, and the rise may be larger. No saddle was found on its path. Its own record lists a doubt.", "r²SCAN+rVV10": 1.05, "HSE06-D3(BJ)": 0.91, "rev-vdW-DF2": 0.95, "RPBE": 1.06, "ωB97M-V": 1.02}, {"member": "GaF₃(01-12) at its fivefold site", "note": "F* + Hhfac → hfac* + HF. hfac is hexafluoroacetylacetonate. H goes to a terminal F that isn't bonded to that Ga atom. A learned potential found a lower route with no saddle. Its own record lists a doubt.", "r²SCAN+rVV10": 1.65, "HSE06-D3(BJ)": 1.66, "rev-vdW-DF2": 1.66, "RPBE": 1.8, "ωB97M-V": 1.63}, {"member": "GaF₃(01-12) with one added GaF₃ unit", "note": "F* + Hhfac → hfac* + HF. hfac is hexafluoroacetylacetonate. H goes to a terminal F of the same Ga atom. The path also pulls the metal atom from its site. The path starts with the metal atom's site already opened, whose barrier is unknown. No path was converged up to one of its minima, so a higher saddle may lie there. Its own record lists a doubt. It counts from the gas bound at another site.", "r²SCAN+rVV10": 1.48, "HSE06-D3(BJ)": 1.26, "rev-vdW-DF2": 1.16, "RPBE": 0.66, "ωB97M-V": 1.38}, {"member": "GaN(0001), with three F for every four top Ga atoms", "note": "F* + Hhfac → hfac* + HF. hfac is hexafluoroacetylacetonate. H goes to a bridging F that isn't bonded to that Ga atom. The path starts after a move of one of the surface's F, whose barrier is unknown. In r²SCAN+rVV10 this path's own products lie 0.4 eV above the saddle. Other bonds have also changed by the path's end. Other bonds changed too, so its value isn't this step's."}, {"member": "HfF₄(-111)", "note": "F* + Hhfac → hfac* + HF. hfac is hexafluoroacetylacetonate. H goes to a terminal F of the same Hf atom. In r²SCAN+rVV10 it is the leaving molecule's desorption (with any later settling of the surface), after the exchange, from the most strongly bound state that a separate search found, into which no path was calculated. Along the path alone it's 0.74 eV.", "r²SCAN+rVV10": 1.0, "HSE06-D3(BJ)": 0.82, "rev-vdW-DF2": 0.77, "RPBE": 0.91, "ωB97M-V": 0.94}, {"member": "HfF₄(100)", "note": "F* + Hhfac → hfac* + HF. hfac is hexafluoroacetylacetonate. H goes to a terminal F of the same Hf atom. In r²SCAN+rVV10 this path's own products lie 0.2 eV above the saddle.", "r²SCAN+rVV10": 0.83, "HSE06-D3(BJ)": 0.63, "rev-vdW-DF2": 0.67, "RPBE": 0.93, "ωB97M-V": 0.75}, {"member": "HfF₄(100) with one added HfF₄ unit", "note": "F* + Hhfac → hfac* + HF. hfac is hexafluoroacetylacetonate. H goes to a terminal F of the same Hf atom. In r²SCAN+rVV10 this path's own products lie 0.2 eV above the saddle. No path was converged up to one of its minima, so a higher saddle may lie there. Its path ends far above the lowest product."}, {"member": "InF₃(01-12)", "note": "F* + Hhfac → hfac* + HF. hfac is hexafluoroacetylacetonate. H goes to a bridging F of the same In atom. In r²SCAN+rVV10 this path's own products lie 0.9 eV above the saddle. Its path ends far above the lowest product."}, {"member": "LaF₃(0001)", "note": "F* + Hhfac → hfac* + HF. hfac is hexafluoroacetylacetonate. H goes to a bridging F of the same La atom. A rearrangement probably hides the desorption's cost, so it may be far too low. Its own record lists a doubt. It counts from the gas bound at another site.", "r²SCAN+rVV10": 0.88, "HSE06-D3(BJ)": 0.78, "rev-vdW-DF2": 0.78, "RPBE": 1.1, "ωB97M-V": 0.85}, {"member": "LiF(100)", "note": "F* + Hhfac → hfac* + HF. hfac is hexafluoroacetylacetonate. H goes to a bridging F that isn't bonded to that Li atom. Its path ends far above the lowest product."}, {"member": "MgF₂(110)", "note": "F* + Hhfac → hfac* + HF. hfac is hexafluoroacetylacetonate. H goes to a bridging F that isn't bonded to that Mg atom. In r²SCAN+rVV10 this path's own products lie 1.2 eV above the saddle. Its path ends far above the lowest product."}, {"member": "SnF₄(001)", "note": "F* + Hhfac → hfac* + HF. hfac is hexafluoroacetylacetonate. H goes to a terminal F of the same Sn atom. The path starts after a move of one of the surface's F, whose barrier is unknown. In r²SCAN+rVV10 this path's own products lie 0.1 eV above the saddle. In r²SCAN+rVV10 it counts from a deeper bound state that a separate search found, into which no path was calculated. Along the path alone it's 0.68 eV. Its own record lists a doubt.", "r²SCAN+rVV10": 0.81, "HSE06-D3(BJ)": 0.59, "rev-vdW-DF2": 0.91, "RPBE": 1.18, "ωB97M-V": 0.73}, {"member": "YF₃(010)", "note": "F* + Hhfac → hfac* + HF. hfac is hexafluoroacetylacetonate. H goes to a bridging F of the same Y atom. In r²SCAN+rVV10 this path's own products lie 0.7 eV above the saddle. Its path ends far above the lowest product."}, {"member": "ZnF₂(110)", "note": "F* + Hhfac → hfac* + HF. hfac is hexafluoroacetylacetonate. H goes to a bridging F that isn't bonded to that Zn atom. Its path ends far above the lowest product."}, {"member": "ZnF₂(110) with one added ZnF₂ unit", "note": "F* + Hhfac → hfac* + HF. hfac is hexafluoroacetylacetonate. H goes to a bridging F of the same Zn atom. In r²SCAN+rVV10 it is the leaving molecule's desorption (with any later settling of the surface), after the exchange, from the most strongly bound state that a separate search found, into which no path was calculated. Along the path alone it's 0.68 eV.", "r²SCAN+rVV10": 1.16, "HSE06-D3(BJ)": 0.97, "rev-vdW-DF2": 0.97, "RPBE": 0.53, "ωB97M-V": 1.04}, {"member": "amorphous AlF₃", "note": "F* + Hhfac → hfac* + HF. hfac is hexafluoroacetylacetonate. H goes to a terminal F of the same Al atom. In r²SCAN+rVV10 this path's own products lie 0.5 eV above the saddle. No path was converged up to one of its minima, so a higher saddle may lie there. Its path ends far above the lowest product."}, {"member": "amorphous AlOF", "note": "F* + Hhfac → hfac* + HF. hfac is hexafluoroacetylacetonate. H goes to a terminal F of the same Al atom. No path was found."}, {"member": "amorphous Al₂O₃ with 7.2 F per nm²", "note": "F* + Hhfac → hfac* + HF. hfac is hexafluoroacetylacetonate. H goes to a terminal F of the same Al atom. In r²SCAN+rVV10 another proposed path, which wasn't followed, has a saddle 0.5 eV lower. It's on the prepared surface, which can rebuild to a lower form. Its own record lists a doubt. It counts from the gas bound at another site.", "r²SCAN+rVV10": 1.2, "HSE06-D3(BJ)": 1.22, "rev-vdW-DF2": 1.17, "RPBE": 1.29, "ωB97M-V": 1.23}, {"member": "amorphous HfF₄", "note": "F* + Hhfac → hfac* + HF. hfac is hexafluoroacetylacetonate. H goes to a terminal F of the same Hf atom. In r²SCAN+rVV10 this path's own products lie 0.5 eV above the saddle. Its path ends far above the lowest product."}, {"member": "amorphous HfOF₂", "note": "F* + Hhfac → hfac* + HF. hfac is hexafluoroacetylacetonate. H goes to a bridging F of the same Hf atom. In r²SCAN+rVV10 this path's own products lie 0.4 eV above the saddle. No path was converged up to one of its minima, so a higher saddle may lie there. Its rise runs up to a product that has a lower form."}, {"member": "amorphous HfO₂ with 6.7 F per nm²", "note": "F* + Hhfac → hfac* + HF. hfac is hexafluoroacetylacetonate. H goes to a terminal F of the same Hf atom. No path was converged up to one of its minima, so a higher saddle may lie there. In r²SCAN+rVV10 another proposed path, which wasn't followed, has a saddle 0.3 eV lower. The whole face can rebuild to a lower form. Its rise runs up to a product that has a lower form."}, {"member": "amorphous SiO₂ with 4.1 F per nm²", "note": "F* + Hhfac → hfac* + HF. hfac is hexafluoroacetylacetonate. H goes to a terminal F of the same Si atom. In r²SCAN+rVV10 this path's own products lie 0.3 eV above the saddle. It's on the prepared surface, which can rebuild to a lower form. Its own record lists a doubt.", "r²SCAN+rVV10": 1.53, "HSE06-D3(BJ)": 1.35, "rev-vdW-DF2": 1.41, "RPBE": 1.82, "ωB97M-V": 1.36}, {"member": "amorphous ZrF₄", "note": "F* + Hhfac → hfac* + HF. hfac is hexafluoroacetylacetonate. H goes to a terminal F that isn't bonded to that Zr atom. In r²SCAN+rVV10 this path's own products lie 0.6 eV above the saddle. Its path ends far above the lowest product."}, {"member": "fluorinated bixbyite In₂O₃(111), with 3.4 F per nm²", "note": "F* + Hhfac → hfac* + HF. hfac is hexafluoroacetylacetonate. H goes to a bridging F that isn't bonded to that In atom. In the surface after, the ligand is on other atoms. No saddle was found on its path, and the barrier is unknown."}, {"member": "fluorinated bixbyite Y₂O₃(111), with 3.1 F per nm²", "note": "F* + Hhfac → hfac* + HF. hfac is hexafluoroacetylacetonate. H goes to a bridging F that isn't bonded to that Y atom. Once the gas had left, the ligand moved to another atom. The path was followed only to where the leaving halogen is still bonded to the surface, so a saddle may follow, and the rise may be larger. In r²SCAN+rVV10 it is the leaving molecule's desorption (with any later settling of the surface), after the exchange, from the most strongly bound state that a separate search found, into which no path was calculated. Along the path alone it's 0.59 eV. No saddle was found on its path. Its own record lists a doubt. Its path starts with one bond already parted, for which no saddle was located. ", "r²SCAN+rVV10": 0.92, "HSE06-D3(BJ)": 0.87, "rev-vdW-DF2": 0.81, "RPBE": 0.45, "ωB97M-V": 0.79}, {"member": "fluorinated monoclinic HfO₂(-111), with 18.3 F per nm²", "note": "F* + Hhfac → hfac* + HF. hfac is hexafluoroacetylacetonate. H goes to a terminal F of the same Hf atom. A rearrangement probably hides the desorption's cost, so it may be far too low. It's on the prepared surface, which can rebuild to a lower form. Its own record lists a doubt. It counts from the gas bound at another site.", "r²SCAN+rVV10": 1.24, "HSE06-D3(BJ)": 1.23, "rev-vdW-DF2": 1.17, "RPBE": 2.02, "ωB97M-V": 1.18}, {"member": "fluorinated monoclinic ZrO₂(-111), with 18.0 F per nm²", "note": "F* + Hhfac → hfac* + HF. hfac is hexafluoroacetylacetonate. H goes to a terminal F of the same Zr atom. It's on the prepared surface, which can rebuild to a lower form. Its own record lists a doubt. It counts from the gas bound at another site.", "r²SCAN+rVV10": 1.22, "HSE06-D3(BJ)": 1.2, "rev-vdW-DF2": 1.16, "RPBE": 1.93, "ωB97M-V": 1.24}, {"member": "fluorinated rutile SnO₂(110), with 9.3 F per nm²", "note": "F* + Hhfac → hfac* + HF. hfac is hexafluoroacetylacetonate. H goes to a terminal F of the same Sn atom. In r²SCAN+rVV10 this path's own products lie 0.2 eV above the saddle. The gap all but closes on the way. Its rise runs up to a product that has a lower form."}, {"member": "fluorinated wurtzite ZnO(10-10), with 11.9 F per nm²", "note": "F* + Hhfac → hfac* + HF. hfac is hexafluoroacetylacetonate. H goes to a bridging F of the same Zn atom. In r²SCAN+rVV10 this path's own products lie 0.2 eV above the saddle. It's on the prepared surface, which can rebuild to a lower form. Its path ends far above the lowest product."}, {"member": "fluorinated α-Al₂O₃(0001), with 10.2 F per nm²", "note": "F* + Hhfac → hfac* + HF. hfac is hexafluoroacetylacetonate. H goes to a terminal F of the same Al atom. It's on the prepared surface, which can rebuild to a lower form. In r²SCAN+rVV10 it is the leaving molecule's desorption (with any later settling of the surface), after the exchange, from the most strongly bound state that a separate search found, into which no path was calculated. Along the path alone it's 0.69 eV. Its own record lists a doubt.", "r²SCAN+rVV10": 0.85, "HSE06-D3(BJ)": 0.77, "rev-vdW-DF2": 0.72, "RPBE": 1.12, "ωB97M-V": 0.75}, {"member": "fluorinated α-Al₂O₃(0001), with 15.3 F per nm²", "note": "F* + Hhfac → hfac* + HF. hfac is hexafluoroacetylacetonate. H goes to a bridging F that isn't bonded to that Al atom. Once the gas had left, the ligand moved to another atom. Its path ends far above the lowest product."}, {"member": "fluorinated β-Ga₂O₃(010), with 11.6 F per nm²", "note": "F* + Hhfac → hfac* + HF. hfac is hexafluoroacetylacetonate. H goes to a terminal F that isn't bonded to that Ga atom. In r²SCAN+rVV10 this path's own products lie 0.3 eV above the saddle. It's on the prepared surface, which can rebuild to a lower form. In r²SCAN+rVV10 it is the leaving molecule's desorption (with any later settling of the surface), after the exchange, from the most strongly bound state that a separate search found, into which no path was calculated. Along the path alone it's 0.94 eV. Its own record lists a doubt.", "r²SCAN+rVV10": 1.1, "HSE06-D3(BJ)": 1.0, "rev-vdW-DF2": 0.84, "RPBE": 0.98, "ωB97M-V": 0.91}, {"member": "α-AlF₃(01-12) at its fivefold site", "note": "F* + Hhfac → hfac* + HF. hfac is hexafluoroacetylacetonate. H goes to a terminal F that isn't bonded to that Al atom. No path was found."}, {"member": "α-AlF₃(01-12) at its sixfold site", "note": "F* + Hhfac → hfac* + HF. hfac is hexafluoroacetylacetonate. H goes to a terminal F of the same Al atom. Its rise runs up to a product that has a lower form."}, {"member": "α-AlF₃(01-12) with one added AlF₃ unit", "note": "F* + Hhfac → hfac* + HF. hfac is hexafluoroacetylacetonate. H goes to a terminal F of the same Al atom. In r²SCAN+rVV10 this path's own products lie 0.3 eV above the saddle. No path was converged up to one of its minima, so a higher saddle may lie there. Its path ends far above the lowest product."}, {"member": "α-AlF₃(11-20)", "note": "F* + Hhfac → hfac* + HF. hfac is hexafluoroacetylacetonate. H goes to a terminal F of the same Al atom. A rearrangement probably hides the desorption's cost, so it may be far too low. Its own record lists a doubt.", "r²SCAN+rVV10": 1.34, "HSE06-D3(BJ)": 1.4, "rev-vdW-DF2": 1.35, "RPBE": 1.25, "ωB97M-V": 1.34}, {"member": "α-cristobalite SiO₂(101) with 4.9 F per nm²", "note": "F* + Hhfac → hfac* + HF. hfac is hexafluoroacetylacetonate. H goes to a terminal F of the same Si atom. In r²SCAN+rVV10 this path's own products lie 0.1 eV above the saddle. It runs up to products 0.2 eV above their lowest form. Its own record lists a doubt.", "r²SCAN+rVV10": 1.39, "HSE06-D3(BJ)": 1.37, "rev-vdW-DF2": 1.32, "RPBE": 2.12, "ωB97M-V": 1.3}, {"member": "β-Si₃N₄(0001) with 6.0 F and 6.0 NH per nm²", "note": "F* + Hhfac → hfac* + HF. hfac is hexafluoroacetylacetonate. H goes to a terminal F of the same Si atom. Its own record lists a doubt.", "r²SCAN+rVV10": 2.18, "HSE06-D3(BJ)": 2.27, "rev-vdW-DF2": 2.12, "RPBE": 2.93, "ωB97M-V": 2.23}, {"member": "β-ZrF₄(-111)", "note": "F* + Hhfac → hfac* + HF. hfac is hexafluoroacetylacetonate. H goes to a terminal F of the same Zr atom. Its own record lists a doubt. It counts from the gas bound at another site.", "r²SCAN+rVV10": 0.91, "HSE06-D3(BJ)": 0.92, "rev-vdW-DF2": 0.89, "RPBE": 1.18, "ωB97M-V": 0.93}, {"member": "β-ZrF₄(100)", "note": "F* + Hhfac → hfac* + HF. hfac is hexafluoroacetylacetonate. H goes to a terminal F of the same Zr atom. In r²SCAN+rVV10 this path's own products lie 0.2 eV above the saddle. In r²SCAN+rVV10 it is the leaving molecule's desorption (with any later settling of the surface), after the exchange, from the most strongly bound state that a separate search found, into which no path was calculated. Along the path alone it's 0.81 eV.", "r²SCAN+rVV10": 0.91, "HSE06-D3(BJ)": 0.69, "rev-vdW-DF2": 0.7, "RPBE": 1.03, "ωB97M-V": 0.82}, {"member": "β-ZrF₄(100) with one added ZrF₄ unit", "note": "F* + Hhfac → hfac* + HF. hfac is hexafluoroacetylacetonate. H goes to a terminal F of the same Zr atom. A learned potential found a lower route with no saddle. Its path's highest saddle is another motion's."}], "agreement": {"margin": 0.03, "all methods but RPBE": {"on_each_member's_sign": {"agree": 20, "disagree": 0}, "on_each_pair's_order": {"agree": 150, "disagree": 18, "too_close_to_tell": 22}}, "all methods": {"on_each_member's_sign": {"agree": 20, "disagree": 0}, "on_each_pair's_order": {"agree": 113, "disagree": 62, "too_close_to_tell": 15}}, "HSE06-D3(BJ) against r²SCAN+rVV10": {"on_each_member's_sign": {"agree": 20, "disagree": 0}, "on_each_pair's_order": {"agree": 168, "disagree": 6, "too_close_to_tell": 16}, "mean_difference": -0.087, "mean_absolute_difference_as_percent_of_the_mean_size": 9.0, "mean_absolute_difference_in_changes_between_members_as_percent_of_their_mean_size": 31.8}, "rev-vdW-DF2 against r²SCAN+rVV10": {"on_each_member's_sign": {"agree": 20, "disagree": 0}, "on_each_pair's_order": {"agree": 156, "disagree": 12, "too_close_to_tell": 22}, "mean_difference": -0.106, "mean_absolute_difference_as_percent_of_the_mean_size": 10.0, "mean_absolute_difference_in_changes_between_members_as_percent_of_their_mean_size": 31.2}, "ωB97M-V against r²SCAN+rVV10": {"on_each_member's_sign": {"agree": 20, "disagree": 0}, "on_each_pair's_order": {"agree": 169, "disagree": 4, "too_close_to_tell": 17}, "mean_difference": -0.0615, "mean_absolute_difference_as_percent_of_the_mean_size": 6.2, "mean_absolute_difference_in_changes_between_members_as_percent_of_their_mean_size": 20.6}, "RPBE against r²SCAN+rVV10": {"on_each_member's_sign": {"agree": 20, "disagree": 0}, "on_each_pair's_order": {"agree": 121, "disagree": 55, "too_close_to_tell": 14}, "mean_difference": 0.132, "mean_absolute_difference_as_percent_of_the_mean_size": 29.9, "mean_absolute_difference_in_changes_between_members_as_percent_of_their_mean_size": 132.8}}}, {"quantity": "the saddle's energy from the gas, in eV", "methods_and_checks": ["A model of a step in thermal atomic layer etching. Materials and reagents are varied systematically, so this pair needn't be a known or workable etch. A star marks what is bound to the surface. Each gas is the one written molecule, though some would condense or form dimers, as those of Al and Ga do strongly. Plane-wave PAW DFT on slabs in the DFT code, with no zero-point terms. A learned potential proposed the structures, r²SCAN+rVV10 converged them, and any other method is a single point on those. This sort missed our check against the temperatures at which chlorosilanes begin to exchange Cl for F on fluoride powders, which tests only an order. Over 14 cases, the path's highest point over the free reagent in r²SCAN+rVV10 put 16 of 22 like pairs (73%) in the measured order, where the mark was 75% and chance gives 50%. No other reagent or sort of surface was tested. Si(CH₃)₄, which doesn't react, lay above SiCl₄ on 5 of the 5 fluorides that have both values, where the mark was 5 of 6. No single step's measured barrier was found. RPBE has no dispersion term, so can put a state that dispersion binds, as it does a large adsorbed molecule, far too high. The methods' agreement is therefore also counted without it. A search with twice the effort and another seed led DFT to a highest saddle or a product over 0.1 eV lower in 8 of 28 repeated cases (by up to 1.19 eV), and to another sort of outcome in 3. On bare oxides alone, it found a lower one in 4 of 7. "], "members": [{"member": "CaF₂(111)", "note": "F* + Hhfac → hfac* + HF. hfac is hexafluoroacetylacetonate. H goes to a bridging F that isn't bonded to that Ca atom. The path rises with no saddle."}, {"member": "GaF₃(01-12) at its fivefold site", "note": "F* + Hhfac → hfac* + HF. hfac is hexafluoroacetylacetonate. H goes to a terminal F that isn't bonded to that Ga atom. A learned potential found a lower route with no saddle. Its own record lists a doubt.", "r²SCAN+rVV10": -0.08, "HSE06-D3(BJ)": 0.29, "rev-vdW-DF2": 0.37, "RPBE": 1.74, "ωB97M-V": 0.02}, {"member": "GaF₃(01-12) with one added GaF₃ unit", "note": "F* + Hhfac → hfac* + HF. hfac is hexafluoroacetylacetonate. H goes to a terminal F of the same Ga atom. The path also pulls the metal atom from its site. The path starts with the metal atom's site already opened, whose barrier is unknown. No path was converged up to one of its minima, so a higher saddle may lie there. Its own record lists a doubt.", "r²SCAN+rVV10": -0.27, "HSE06-D3(BJ)": -0.1, "rev-vdW-DF2": -0.14, "RPBE": 0.66, "ωB97M-V": -0.25}, {"member": "GaN(0001), with three F for every four top Ga atoms", "note": "F* + Hhfac → hfac* + HF. hfac is hexafluoroacetylacetonate. H goes to a bridging F that isn't bonded to that Ga atom. The path starts after a move of one of the surface's F, whose barrier is unknown. In r²SCAN+rVV10 this path's own products lie 0.4 eV above the saddle. Other bonds have also changed by the path's end. Its own record lists a doubt.", "r²SCAN+rVV10": -1.65, "HSE06-D3(BJ)": -1.48, "rev-vdW-DF2": -1.08, "RPBE": 0.44, "ωB97M-V": -1.62}, {"member": "HfF₄(-111)", "note": "F* + Hhfac → hfac* + HF. hfac is hexafluoroacetylacetonate. H goes to a terminal F of the same Hf atom.", "r²SCAN+rVV10": -0.46, "HSE06-D3(BJ)": -0.2, "rev-vdW-DF2": -0.13, "RPBE": 0.91, "ωB97M-V": -0.34}, {"member": "HfF₄(100)", "note": "F* + Hhfac → hfac* + HF. hfac is hexafluoroacetylacetonate. H goes to a terminal F of the same Hf atom. In r²SCAN+rVV10 this path's own products lie 0.2 eV above the saddle.", "r²SCAN+rVV10": -0.98, "HSE06-D3(BJ)": -0.63, "rev-vdW-DF2": -0.54, "RPBE": 0.93, "ωB97M-V": -0.95}, {"member": "HfF₄(100) with one added HfF₄ unit", "note": "No reliable value was found."}, {"member": "InF₃(01-12)", "note": "F* + Hhfac → hfac* + HF. hfac is hexafluoroacetylacetonate. H goes to a bridging F of the same In atom. In r²SCAN+rVV10 this path's own products lie 0.9 eV above the saddle. Its own record lists a doubt.", "r²SCAN+rVV10": -0.47, "HSE06-D3(BJ)": -0.22, "rev-vdW-DF2": -0.19, "RPBE": 0.94, "ωB97M-V": -0.44}, {"member": "LaF₃(0001)", "note": "F* + Hhfac → hfac* + HF. hfac is hexafluoroacetylacetonate. H goes to a bridging F of the same La atom. Its path's highest saddle is another motion's."}, {"member": "LiF(100)", "note": "F* + Hhfac → hfac* + HF. hfac is hexafluoroacetylacetonate. H goes to a bridging F that isn't bonded to that Li atom. The path rises with no saddle."}, {"member": "MgF₂(110)", "note": "F* + Hhfac → hfac* + HF. hfac is hexafluoroacetylacetonate. H goes to a bridging F that isn't bonded to that Mg atom. In r²SCAN+rVV10 this path's own products lie 1.2 eV above the saddle. Only a part of the step has a saddle."}, {"member": "SnF₄(001)", "note": "F* + Hhfac → hfac* + HF. hfac is hexafluoroacetylacetonate. H goes to a terminal F of the same Sn atom. The path starts after a move of one of the surface's F, whose barrier is unknown. In r²SCAN+rVV10 this path's own products lie 0.1 eV above the saddle. Its own record lists a doubt.", "r²SCAN+rVV10": -0.14, "HSE06-D3(BJ)": 0.18, "rev-vdW-DF2": 0.09, "RPBE": 1.17, "ωB97M-V": -0.1}, {"member": "YF₃(010)", "note": "F* + Hhfac → hfac* + HF. hfac is hexafluoroacetylacetonate. H goes to a bridging F of the same Y atom. In r²SCAN+rVV10 this path's own products lie 0.7 eV above the saddle. Its own record lists a doubt.", "r²SCAN+rVV10": -0.58, "HSE06-D3(BJ)": -0.38, "rev-vdW-DF2": -0.26, "RPBE": 1.04, "ωB97M-V": -0.54}, {"member": "ZnF₂(110)", "note": "F* + Hhfac → hfac* + HF. hfac is hexafluoroacetylacetonate. H goes to a bridging F that isn't bonded to that Zn atom. The path rises with no saddle."}, {"member": "ZnF₂(110) with one added ZnF₂ unit", "note": "F* + Hhfac → hfac* + HF. hfac is hexafluoroacetylacetonate. H goes to a bridging F of the same Zn atom.", "r²SCAN+rVV10": -0.84, "HSE06-D3(BJ)": -0.69, "rev-vdW-DF2": -0.65, "RPBE": -0.01, "ωB97M-V": -0.75}, {"member": "amorphous AlF₃", "note": "F* + Hhfac → hfac* + HF. hfac is hexafluoroacetylacetonate. H goes to a terminal F of the same Al atom. In r²SCAN+rVV10 this path's own products lie 0.5 eV above the saddle. No path was converged up to one of its minima, so a higher saddle may lie there. Its own record lists a doubt.", "r²SCAN+rVV10": -0.13, "HSE06-D3(BJ)": 0.16, "rev-vdW-DF2": 0.19, "RPBE": 1.27, "ωB97M-V": -0.09}, {"member": "amorphous AlOF", "note": "F* + Hhfac → hfac* + HF. hfac is hexafluoroacetylacetonate. H goes to a terminal F of the same Al atom. No path was found."}, {"member": "amorphous Al₂O₃ with 7.2 F per nm²", "note": "F* + Hhfac → hfac* + HF. hfac is hexafluoroacetylacetonate. H goes to a terminal F of the same Al atom. In r²SCAN+rVV10 another proposed path, which wasn't followed, has a saddle 0.5 eV lower. It's on the prepared surface, which can rebuild to a lower form. Its own record lists a doubt.", "r²SCAN+rVV10": -0.22, "HSE06-D3(BJ)": -0.05, "rev-vdW-DF2": -0.02, "RPBE": 1.0, "ωB97M-V": -0.16}, {"member": "amorphous HfF₄", "note": "F* + Hhfac → hfac* + HF. hfac is hexafluoroacetylacetonate. H goes to a terminal F of the same Hf atom. In r²SCAN+rVV10 this path's own products lie 0.5 eV above the saddle. Its path's highest saddle is another motion's."}, {"member": "amorphous HfOF₂", "note": "F* + Hhfac → hfac* + HF. hfac is hexafluoroacetylacetonate. H goes to a bridging F of the same Hf atom. In r²SCAN+rVV10 this path's own products lie 0.4 eV above the saddle. No path was converged up to one of its minima, so a higher saddle may lie there. Its starting surface lies 0.2 eV above its lowest form. Its own record lists a doubt.", "r²SCAN+rVV10": -0.48, "HSE06-D3(BJ)": -0.17, "rev-vdW-DF2": -0.08, "RPBE": 1.21, "ωB97M-V": -0.36}, {"member": "amorphous HfO₂ with 6.7 F per nm²", "note": "F* + Hhfac → hfac* + HF. hfac is hexafluoroacetylacetonate. H goes to a terminal F of the same Hf atom. No path was converged up to one of its minima, so a higher saddle may lie there. In r²SCAN+rVV10 another proposed path, which wasn't followed, has a saddle 0.3 eV lower. The whole face can rebuild to a lower form. Its starting surface lies 0.2 eV above its lowest form. Its own record lists a doubt.", "r²SCAN+rVV10": -0.36, "HSE06-D3(BJ)": -0.18, "rev-vdW-DF2": -0.08, "RPBE": 0.83, "ωB97M-V": -0.34}, {"member": "amorphous SiO₂ with 4.1 F per nm²", "note": "F* + Hhfac → hfac* + HF. hfac is hexafluoroacetylacetonate. H goes to a terminal F of the same Si atom. In r²SCAN+rVV10 this path's own products lie 0.3 eV above the saddle. It's on the prepared surface, which can rebuild to a lower form. Its own record lists a doubt.", "r²SCAN+rVV10": 0.59, "HSE06-D3(BJ)": 0.76, "rev-vdW-DF2": 0.75, "RPBE": 1.82, "ωB97M-V": 0.68}, {"member": "amorphous ZrF₄", "note": "F* + Hhfac → hfac* + HF. hfac is hexafluoroacetylacetonate. H goes to a terminal F that isn't bonded to that Zr atom. In r²SCAN+rVV10 this path's own products lie 0.6 eV above the saddle. Its path's highest saddle is another motion's."}, {"member": "fluorinated bixbyite In₂O₃(111), with 3.4 F per nm²", "note": "F* + Hhfac → hfac* + HF. hfac is hexafluoroacetylacetonate. H goes to a bridging F that isn't bonded to that In atom. In the surface after, the ligand is on other atoms. No saddle was found on its path, and the barrier is unknown."}, {"member": "fluorinated bixbyite Y₂O₃(111), with 3.1 F per nm²", "note": "F* + Hhfac → hfac* + HF. hfac is hexafluoroacetylacetonate. H goes to a bridging F that isn't bonded to that Y atom. Once the gas had left, the ligand moved to another atom. The path rises with no saddle."}, {"member": "fluorinated monoclinic HfO₂(-111), with 18.3 F per nm²", "note": "F* + Hhfac → hfac* + HF. hfac is hexafluoroacetylacetonate. H goes to a terminal F of the same Hf atom. It's on the prepared surface, which can rebuild to a lower form. Its own record lists a doubt.", "r²SCAN+rVV10": 0.33, "HSE06-D3(BJ)": 0.44, "rev-vdW-DF2": 0.61, "RPBE": 2.02, "ωB97M-V": 0.29}, {"member": "fluorinated monoclinic ZrO₂(-111), with 18.0 F per nm²", "note": "F* + Hhfac → hfac* + HF. hfac is hexafluoroacetylacetonate. H goes to a terminal F of the same Zr atom. It's on the prepared surface, which can rebuild to a lower form. Its own record lists a doubt.", "r²SCAN+rVV10": 0.3, "HSE06-D3(BJ)": 0.4, "rev-vdW-DF2": 0.55, "RPBE": 1.93, "ωB97M-V": 0.27}, {"member": "fluorinated rutile SnO₂(110), with 9.3 F per nm²", "note": "F* + Hhfac → hfac* + HF. hfac is hexafluoroacetylacetonate. H goes to a terminal F of the same Sn atom. In r²SCAN+rVV10 this path's own products lie 0.2 eV above the saddle. The gap all but closes on the way. Its own record lists a doubt.", "r²SCAN+rVV10": 0.25, "HSE06-D3(BJ)": 0.52, "rev-vdW-DF2": 0.52, "RPBE": 1.85}, {"member": "fluorinated wurtzite ZnO(10-10), with 11.9 F per nm²", "note": "F* + Hhfac → hfac* + HF. hfac is hexafluoroacetylacetonate. H goes to a bridging F of the same Zn atom. In r²SCAN+rVV10 this path's own products lie 0.2 eV above the saddle. It's on the prepared surface, which can rebuild to a lower form. Its own record lists a doubt.", "r²SCAN+rVV10": -0.54, "HSE06-D3(BJ)": -0.36, "rev-vdW-DF2": -0.27, "RPBE": 0.63, "ωB97M-V": -0.45}, {"member": "fluorinated α-Al₂O₃(0001), with 10.2 F per nm²", "note": "F* + Hhfac → hfac* + HF. hfac is hexafluoroacetylacetonate. H goes to a terminal F of the same Al atom. It's on the prepared surface, which can rebuild to a lower form. Its own record lists a doubt.", "r²SCAN+rVV10": -0.68, "HSE06-D3(BJ)": -0.37, "rev-vdW-DF2": -0.3, "RPBE": 1.12, "ωB97M-V": -0.59}, {"member": "fluorinated α-Al₂O₃(0001), with 15.3 F per nm²", "note": "F* + Hhfac → hfac* + HF. hfac is hexafluoroacetylacetonate. H goes to a bridging F that isn't bonded to that Al atom. Once the gas had left, the ligand moved to another atom. No saddle was found on its path, and the barrier is unknown."}, {"member": "fluorinated β-Ga₂O₃(010), with 11.6 F per nm²", "note": "F* + Hhfac → hfac* + HF. hfac is hexafluoroacetylacetonate. H goes to a terminal F that isn't bonded to that Ga atom. In r²SCAN+rVV10 this path's own products lie 0.3 eV above the saddle. It's on the prepared surface, which can rebuild to a lower form. Its own record lists a doubt.", "r²SCAN+rVV10": -0.82, "HSE06-D3(BJ)": -0.5, "rev-vdW-DF2": -0.37, "RPBE": 0.95, "ωB97M-V": -0.68}, {"member": "α-AlF₃(01-12) at its fivefold site", "note": "F* + Hhfac → hfac* + HF. hfac is hexafluoroacetylacetonate. H goes to a terminal F that isn't bonded to that Al atom. No path was found."}, {"member": "α-AlF₃(01-12) at its sixfold site", "note": "F* + Hhfac → hfac* + HF. hfac is hexafluoroacetylacetonate. H goes to a terminal F of the same Al atom. Its own record lists a doubt.", "r²SCAN+rVV10": -0.52, "HSE06-D3(BJ)": 0.0, "rev-vdW-DF2": -0.04, "RPBE": 1.65, "ωB97M-V": -0.37}, {"member": "α-AlF₃(01-12) with one added AlF₃ unit", "note": "F* + Hhfac → hfac* + HF. hfac is hexafluoroacetylacetonate. H goes to a terminal F of the same Al atom. In r²SCAN+rVV10 this path's own products lie 0.3 eV above the saddle. No path was converged up to one of its minima, so a higher saddle may lie there. Its path ends far above the lowest product."}, {"member": "α-AlF₃(11-20)", "note": "F* + Hhfac → hfac* + HF. hfac is hexafluoroacetylacetonate. H goes to a terminal F of the same Al atom. Its own record lists a doubt.", "r²SCAN+rVV10": -0.55, "HSE06-D3(BJ)": -0.18, "rev-vdW-DF2": -0.16, "RPBE": 0.97, "ωB97M-V": -0.53}, {"member": "α-cristobalite SiO₂(101) with 4.9 F per nm²", "note": "F* + Hhfac → hfac* + HF. hfac is hexafluoroacetylacetonate. H goes to a terminal F of the same Si atom. In r²SCAN+rVV10 this path's own products lie 0.1 eV above the saddle. Its own record lists a doubt.", "r²SCAN+rVV10": 0.72, "HSE06-D3(BJ)": 0.94, "rev-vdW-DF2": 0.93, "RPBE": 2.12, "ωB97M-V": 0.78}, {"member": "β-Si₃N₄(0001) with 6.0 F and 6.0 NH per nm²", "note": "F* + Hhfac → hfac* + HF. hfac is hexafluoroacetylacetonate. H goes to a terminal F of the same Si atom. Its own record lists a doubt.", "r²SCAN+rVV10": 1.55, "HSE06-D3(BJ)": 1.75, "rev-vdW-DF2": 1.66, "RPBE": 2.93, "ωB97M-V": 1.59}, {"member": "β-ZrF₄(-111)", "note": "F* + Hhfac → hfac* + HF. hfac is hexafluoroacetylacetonate. H goes to a terminal F of the same Zr atom. Its own record lists a doubt.", "r²SCAN+rVV10": -0.19, "HSE06-D3(BJ)": 0.04, "rev-vdW-DF2": 0.13, "RPBE": 1.18, "ωB97M-V": -0.12}, {"member": "β-ZrF₄(100)", "note": "F* + Hhfac → hfac* + HF. hfac is hexafluoroacetylacetonate. H goes to a terminal F of the same Zr atom. In r²SCAN+rVV10 this path's own products lie 0.2 eV above the saddle.", "r²SCAN+rVV10": -0.84, "HSE06-D3(BJ)": -0.51, "rev-vdW-DF2": -0.44, "RPBE": 1.03, "ωB97M-V": -0.8}, {"member": "β-ZrF₄(100) with one added ZrF₄ unit", "note": "F* + Hhfac → hfac* + HF. hfac is hexafluoroacetylacetonate. H goes to a terminal F of the same Zr atom. A learned potential found a lower route with no saddle. Its path's highest saddle is another motion's."}], "agreement": {"margin": 0.03, "all methods but RPBE": {"on_each_member's_sign": {"agree": 20, "disagree": 4, "too_close_to_tell": 2}, "on_each_pair's_order": {"agree": 287, "disagree": 15, "too_close_to_tell": 23}}, "all methods": {"on_each_member's_sign": {"agree": 6, "disagree": 19, "too_close_to_tell": 1}, "on_each_pair's_order": {"agree": 242, "disagree": 60, "too_close_to_tell": 23}}, "HSE06-D3(BJ) against r²SCAN+rVV10": {"on_each_member's_sign": {"agree": 21, "disagree": 4, "too_close_to_tell": 1}, "on_each_pair's_order": {"agree": 294, "disagree": 10, "too_close_to_tell": 21}, "mean_difference": 0.251, "mean_absolute_difference_as_percent_of_the_mean_size": 44.8, "mean_absolute_difference_in_changes_between_members_as_percent_of_their_mean_size": 15.7}, "rev-vdW-DF2 against r²SCAN+rVV10": {"on_each_member's_sign": {"agree": 21, "disagree": 4, "too_close_to_tell": 1}, "on_each_pair's_order": {"agree": 294, "disagree": 9, "too_close_to_tell": 22}, "mean_difference": 0.312, "mean_absolute_difference_as_percent_of_the_mean_size": 55.8, "mean_absolute_difference_in_changes_between_members_as_percent_of_their_mean_size": 19.3}, "ωB97M-V against r²SCAN+rVV10": {"on_each_member's_sign": {"agree": 24, "disagree": 0, "too_close_to_tell": 1}, "on_each_pair's_order": {"agree": 278, "disagree": 1, "too_close_to_tell": 21}, "mean_difference": 0.0584, "mean_absolute_difference_as_percent_of_the_mean_size": 11.2, "mean_absolute_difference_in_changes_between_members_as_percent_of_their_mean_size": 7.9}, "RPBE against r²SCAN+rVV10": {"on_each_member's_sign": {"agree": 6, "disagree": 19, "too_close_to_tell": 1}, "on_each_pair's_order": {"agree": 247, "disagree": 52, "too_close_to_tell": 26}, "mean_difference": 1.52, "mean_absolute_difference_as_percent_of_the_mean_size": 270.9, "mean_absolute_difference_in_changes_between_members_as_percent_of_their_mean_size": 55.2}}}, {"quantity": "the adsorption energy, in eV", "methods_and_checks": ["A model of a step in thermal atomic layer etching. Materials and reagents are varied systematically, so this pair needn't be a known or workable etch. A star marks what is bound to the surface. Each gas is the one written molecule, though some would condense or form dimers, as those of Al and Ga do strongly. Plane-wave PAW DFT on slabs in the DFT code, with no zero-point terms. A learned potential proposed the structures, r²SCAN+rVV10 converged them, and any other method is a single point on those. This sort missed our check against the temperatures at which chlorosilanes begin to exchange Cl for F on fluoride powders, which tests only an order. Over 14 cases, the path's highest point over the free reagent in r²SCAN+rVV10 put 16 of 22 like pairs (73%) in the measured order, where the mark was 75% and chance gives 50%. No other reagent or sort of surface was tested. Si(CH₃)₄, which doesn't react, lay above SiCl₄ on 5 of the 5 fluorides that have both values, where the mark was 5 of 6. No single step's measured barrier was found. RPBE has no dispersion term, so can put a state that dispersion binds, as it does a large adsorbed molecule, far too high. The methods' agreement is therefore also counted without it. A search with twice the effort and another seed led DFT to a highest saddle or a product over 0.1 eV lower in 8 of 28 repeated cases (by up to 1.19 eV), and to another sort of outcome in 3. On bare oxides alone, it found a lower one in 4 of 7. "], "members": [{"member": "CaF₂(111)", "note": "F* + Hhfac → hfac* + HF. hfac is hexafluoroacetylacetonate. Its own record lists a doubt.", "r²SCAN+rVV10": -0.98, "HSE06-D3(BJ)": -0.82, "rev-vdW-DF2": -0.66, "RPBE": 0.49, "ωB97M-V": -0.93}, {"member": "GaF₃(01-12) at its fivefold site", "note": "F* + Hhfac → hfac* + HF. hfac is hexafluoroacetylacetonate. Its own record lists a doubt.", "r²SCAN+rVV10": -1.72, "HSE06-D3(BJ)": -1.36, "rev-vdW-DF2": -1.29, "RPBE": -0.06, "ωB97M-V": -1.61}, {"member": "GaF₃(01-12) with one added GaF₃ unit", "note": "F* + Hhfac → hfac* + HF. hfac is hexafluoroacetylacetonate. Its own record lists a doubt.", "r²SCAN+rVV10": -1.75, "HSE06-D3(BJ)": -1.36, "rev-vdW-DF2": -1.3, "RPBE": 0.04, "ωB97M-V": -1.63}, {"member": "GaN(0001), with three F for every four top Ga atoms", "note": "F* + Hhfac → hfac* + HF. hfac is hexafluoroacetylacetonate. Its own record lists a doubt.", "r²SCAN+rVV10": -2.09, "HSE06-D3(BJ)": -1.8, "rev-vdW-DF2": -1.44, "RPBE": 0.27, "ωB97M-V": -2.04}, {"member": "HfF₄(-111)", "note": "F* + Hhfac → hfac* + HF. hfac is hexafluoroacetylacetonate.", "r²SCAN+rVV10": -1.2, "HSE06-D3(BJ)": -0.93, "rev-vdW-DF2": -0.79, "RPBE": 0.56, "ωB97M-V": -1.13}, {"member": "HfF₄(100)", "note": "F* + Hhfac → hfac* + HF. hfac is hexafluoroacetylacetonate.", "r²SCAN+rVV10": -1.58, "HSE06-D3(BJ)": -1.25, "rev-vdW-DF2": -1.11, "RPBE": 0.32, "ωB97M-V": -1.55}, {"member": "HfF₄(100) with one added HfF₄ unit", "note": "F* + Hhfac → hfac* + HF. hfac is hexafluoroacetylacetonate. Its starting surface lies 0.1 eV above its lowest form. Its own record lists a doubt.", "r²SCAN+rVV10": -1.55, "HSE06-D3(BJ)": -1.19, "rev-vdW-DF2": -1.06, "RPBE": 0.65, "ωB97M-V": -1.55}, {"member": "InF₃(01-12)", "note": "F* + Hhfac → hfac* + HF. hfac is hexafluoroacetylacetonate. Its own record lists a doubt.", "r²SCAN+rVV10": -0.94, "HSE06-D3(BJ)": -0.8, "rev-vdW-DF2": -0.72, "RPBE": 0.13, "ωB97M-V": -0.84}, {"member": "LaF₃(0001)", "note": "F* + Hhfac → hfac* + HF. hfac is hexafluoroacetylacetonate. Its own record lists a doubt.", "r²SCAN+rVV10": -1.23, "HSE06-D3(BJ)": -1.07, "rev-vdW-DF2": -0.89, "RPBE": 0.42, "ωB97M-V": -1.27}, {"member": "LiF(100)", "note": "F* + Hhfac → hfac* + HF. hfac is hexafluoroacetylacetonate. Its own record lists a doubt.", "r²SCAN+rVV10": -0.82, "HSE06-D3(BJ)": -0.77, "rev-vdW-DF2": -0.52, "RPBE": 0.58, "ωB97M-V": -0.75}, {"member": "MgF₂(110)", "note": "F* + Hhfac → hfac* + HF. hfac is hexafluoroacetylacetonate. Its own record lists a doubt.", "r²SCAN+rVV10": -1.56, "HSE06-D3(BJ)": -1.39, "rev-vdW-DF2": -1.24, "RPBE": -0.02, "ωB97M-V": -1.54}, {"member": "SnF₄(001)", "note": "No reliable value was found."}, {"member": "YF₃(010)", "note": "F* + Hhfac → hfac* + HF. hfac is hexafluoroacetylacetonate. Its own record lists a doubt.", "r²SCAN+rVV10": -1.27, "HSE06-D3(BJ)": -1.01, "rev-vdW-DF2": -0.89, "RPBE": 0.5, "ωB97M-V": -1.28}, {"member": "ZnF₂(110)", "note": "F* + Hhfac → hfac* + HF. hfac is hexafluoroacetylacetonate. Its own record lists a doubt.", "r²SCAN+rVV10": -1.46, "HSE06-D3(BJ)": -1.05, "rev-vdW-DF2": -1.0, "RPBE": 0.42, "ωB97M-V": -1.34}, {"member": "ZnF₂(110) with one added ZnF₂ unit", "note": "F* + Hhfac → hfac* + HF. hfac is hexafluoroacetylacetonate.", "r²SCAN+rVV10": -1.52, "HSE06-D3(BJ)": -1.25, "rev-vdW-DF2": -1.19, "RPBE": -0.07, "ωB97M-V": -1.42}, {"member": "amorphous AlF₃", "note": "F* + Hhfac → hfac* + HF. hfac is hexafluoroacetylacetonate. Its own record lists a doubt.", "r²SCAN+rVV10": -1.8, "HSE06-D3(BJ)": -1.55, "rev-vdW-DF2": -1.46, "RPBE": -0.37, "ωB97M-V": -1.69}, {"member": "amorphous AlOF", "note": "F* + Hhfac → hfac* + HF. hfac is hexafluoroacetylacetonate. Its starting surface lies 0.2 eV above its lowest form. Its own record lists a doubt.", "r²SCAN+rVV10": -1.78, "HSE06-D3(BJ)": -1.59, "rev-vdW-DF2": -1.57, "RPBE": -0.76, "ωB97M-V": -1.7}, {"member": "amorphous Al₂O₃ with 7.2 F per nm²", "note": "F* + Hhfac → hfac* + HF. hfac is hexafluoroacetylacetonate. It's on the prepared surface, which can rebuild to a lower form. Its own record lists a doubt.", "r²SCAN+rVV10": -1.43, "HSE06-D3(BJ)": -1.26, "rev-vdW-DF2": -1.19, "RPBE": -0.29, "ωB97M-V": -1.39}, {"member": "amorphous HfF₄", "note": "F* + Hhfac → hfac* + HF. hfac is hexafluoroacetylacetonate. Its own record lists a doubt.", "r²SCAN+rVV10": -1.53, "HSE06-D3(BJ)": -1.26, "rev-vdW-DF2": -1.12, "RPBE": 0.14, "ωB97M-V": -1.47}, {"member": "amorphous HfOF₂", "note": "F* + Hhfac → hfac* + HF. hfac is hexafluoroacetylacetonate. Its starting surface lies 0.2 eV above its lowest form. Its own record lists a doubt.", "r²SCAN+rVV10": -1.85, "HSE06-D3(BJ)": -1.62, "rev-vdW-DF2": -1.42, "RPBE": -0.01, "ωB97M-V": -1.81}, {"member": "amorphous HfO₂ with 6.7 F per nm²", "note": "F* + Hhfac → hfac* + HF. hfac is hexafluoroacetylacetonate. The whole face can rebuild to a lower form. Its starting surface lies 0.2 eV above its lowest form. Its own record lists a doubt.", "r²SCAN+rVV10": -1.42, "HSE06-D3(BJ)": -1.26, "rev-vdW-DF2": -1.06, "RPBE": 0.34, "ωB97M-V": -1.46}, {"member": "amorphous SiO₂ with 4.1 F per nm²", "note": "F* + Hhfac → hfac* + HF. hfac is hexafluoroacetylacetonate. It's on the prepared surface, which can rebuild to a lower form. Its own record lists a doubt.", "r²SCAN+rVV10": -0.69, "HSE06-D3(BJ)": -0.57, "rev-vdW-DF2": -0.52, "RPBE": 0.42, "ωB97M-V": -0.68}, {"member": "amorphous ZrF₄", "note": "F* + Hhfac → hfac* + HF. hfac is hexafluoroacetylacetonate. Its own record lists a doubt.", "r²SCAN+rVV10": -1.27, "HSE06-D3(BJ)": -1.0, "rev-vdW-DF2": -0.88, "RPBE": 0.47, "ωB97M-V": -1.26}, {"member": "fluorinated monoclinic HfO₂(-111), with 18.3 F per nm²", "note": "F* + Hhfac → hfac* + HF. hfac is hexafluoroacetylacetonate. It's on the prepared surface, which can rebuild to a lower form. Its own record lists a doubt.", "r²SCAN+rVV10": -0.92, "HSE06-D3(BJ)": -0.79, "rev-vdW-DF2": -0.56, "RPBE": 0.72, "ωB97M-V": -0.89}, {"member": "fluorinated monoclinic ZrO₂(-111), with 18.0 F per nm²", "note": "F* + Hhfac → hfac* + HF. hfac is hexafluoroacetylacetonate. It's on the prepared surface, which can rebuild to a lower form. Its own record lists a doubt.", "r²SCAN+rVV10": -0.93, "HSE06-D3(BJ)": -0.8, "rev-vdW-DF2": -0.6, "RPBE": 0.67, "ωB97M-V": -0.97}, {"member": "fluorinated rutile SnO₂(110), with 9.3 F per nm²", "note": "F* + Hhfac → hfac* + HF. hfac is hexafluoroacetylacetonate. The gap all but closes on the way. Its own record lists a doubt.", "r²SCAN+rVV10": -0.7, "HSE06-D3(BJ)": -0.53, "rev-vdW-DF2": -0.46, "RPBE": 0.35}, {"member": "fluorinated wurtzite ZnO(10-10), with 11.9 F per nm²", "note": "F* + Hhfac → hfac* + HF. hfac is hexafluoroacetylacetonate. It's on the prepared surface, which can rebuild to a lower form. Its own record lists a doubt.", "r²SCAN+rVV10": -0.98, "HSE06-D3(BJ)": -0.69, "rev-vdW-DF2": -0.58, "RPBE": 0.67, "ωB97M-V": -0.93}, {"member": "fluorinated α-Al₂O₃(0001), with 10.2 F per nm²", "note": "F* + Hhfac → hfac* + HF. hfac is hexafluoroacetylacetonate. It's on the prepared surface, which can rebuild to a lower form. Its own record lists a doubt.", "r²SCAN+rVV10": -1.37, "HSE06-D3(BJ)": -1.14, "rev-vdW-DF2": -1.02, "RPBE": 0.12, "ωB97M-V": -1.28}, {"member": "fluorinated α-Al₂O₃(0001), with 15.3 F per nm²", "note": "F* + Hhfac → hfac* + HF. hfac is hexafluoroacetylacetonate. Once the gas had left, the ligand moved to another atom. Its own record lists a doubt.", "r²SCAN+rVV10": -0.53, "HSE06-D3(BJ)": -0.48, "rev-vdW-DF2": -0.4, "RPBE": 0.33, "ωB97M-V": -0.54}, {"member": "fluorinated β-Ga₂O₃(010), with 11.6 F per nm²", "note": "F* + Hhfac → hfac* + HF. hfac is hexafluoroacetylacetonate. It's on the prepared surface, which can rebuild to a lower form. Its own record lists a doubt.", "r²SCAN+rVV10": -1.5, "HSE06-D3(BJ)": -1.26, "rev-vdW-DF2": -1.11, "RPBE": -0.03, "ωB97M-V": -1.43}, {"member": "α-AlF₃(01-12) at its fivefold site", "note": "F* + Hhfac → hfac* + HF. hfac is hexafluoroacetylacetonate.", "r²SCAN+rVV10": -1.89, "HSE06-D3(BJ)": -1.58, "rev-vdW-DF2": -1.52, "RPBE": -0.34, "ωB97M-V": -1.78}, {"member": "α-AlF₃(01-12) at its sixfold site", "note": "F* + Hhfac → hfac* + HF. hfac is hexafluoroacetylacetonate. Its own record lists a doubt.", "r²SCAN+rVV10": -1.89, "HSE06-D3(BJ)": -1.58, "rev-vdW-DF2": -1.52, "RPBE": -0.32, "ωB97M-V": -1.78}, {"member": "α-AlF₃(01-12) with one added AlF₃ unit", "note": "F* + Hhfac → hfac* + HF. hfac is hexafluoroacetylacetonate. Its own record lists a doubt.", "r²SCAN+rVV10": -1.88, "HSE06-D3(BJ)": -1.59, "rev-vdW-DF2": -1.5, "RPBE": -0.26, "ωB97M-V": -1.78}, {"member": "α-AlF₃(11-20)", "note": "F* + Hhfac → hfac* + HF. hfac is hexafluoroacetylacetonate. Its own record lists a doubt.", "r²SCAN+rVV10": -1.89, "HSE06-D3(BJ)": -1.59, "rev-vdW-DF2": -1.51, "RPBE": -0.28, "ωB97M-V": -1.86}, {"member": "α-cristobalite SiO₂(101) with 4.9 F per nm²", "note": "F* + Hhfac → hfac* + HF. hfac is hexafluoroacetylacetonate. Its own record lists a doubt.", "r²SCAN+rVV10": -0.54, "HSE06-D3(BJ)": -0.43, "rev-vdW-DF2": -0.39, "RPBE": 0.32, "ωB97M-V": -0.52}, {"member": "β-Si₃N₄(0001) with 6.0 F and 6.0 NH per nm²", "note": "F* + Hhfac → hfac* + HF. hfac is hexafluoroacetylacetonate. Its own record lists a doubt.", "r²SCAN+rVV10": -0.63, "HSE06-D3(BJ)": -0.51, "rev-vdW-DF2": -0.46, "RPBE": 0.32, "ωB97M-V": -0.64}, {"member": "β-ZrF₄(-111)", "note": "F* + Hhfac → hfac* + HF. hfac is hexafluoroacetylacetonate. Its own record lists a doubt.", "r²SCAN+rVV10": -1.06, "HSE06-D3(BJ)": -0.88, "rev-vdW-DF2": -0.76, "RPBE": 0.3, "ωB97M-V": -1.06}, {"member": "β-ZrF₄(100)", "note": "F* + Hhfac → hfac* + HF. hfac is hexafluoroacetylacetonate.", "r²SCAN+rVV10": -1.44, "HSE06-D3(BJ)": -1.14, "rev-vdW-DF2": -1.01, "RPBE": 0.41, "ωB97M-V": -1.42}, {"member": "β-ZrF₄(100) with one added ZrF₄ unit", "note": "F* + Hhfac → hfac* + HF. hfac is hexafluoroacetylacetonate. Its starting surface lies 0.1 eV above its lowest form. Its own record lists a doubt.", "r²SCAN+rVV10": -1.43, "HSE06-D3(BJ)": -1.11, "rev-vdW-DF2": -0.98, "RPBE": 0.68, "ωB97M-V": -1.43}], "agreement": {"margin": 0.03, "all methods but RPBE": {"on_each_member's_sign": {"agree": 38, "disagree": 0}, "on_each_pair's_order": {"agree": 605, "disagree": 39, "too_close_to_tell": 59}}, "all methods": {"on_each_member's_sign": {"agree": 9, "disagree": 26, "too_close_to_tell": 3}, "on_each_pair's_order": {"agree": 445, "disagree": 177, "too_close_to_tell": 81}}, "HSE06-D3(BJ) against r²SCAN+rVV10": {"on_each_member's_sign": {"agree": 38, "disagree": 0}, "on_each_pair's_order": {"agree": 622, "disagree": 13, "too_close_to_tell": 68}, "mean_difference": 0.231, "mean_absolute_difference_as_percent_of_the_mean_size": 17.2, "mean_absolute_difference_in_changes_between_members_as_percent_of_their_mean_size": 21.4}, "rev-vdW-DF2 against r²SCAN+rVV10": {"on_each_member's_sign": {"agree": 38, "disagree": 0}, "on_each_pair's_order": {"agree": 631, "disagree": 21, "too_close_to_tell": 51}, "mean_difference": 0.351, "mean_absolute_difference_as_percent_of_the_mean_size": 26.1, "mean_absolute_difference_in_changes_between_members_as_percent_of_their_mean_size": 23.6}, "ωB97M-V against r²SCAN+rVV10": {"on_each_member's_sign": {"agree": 37, "disagree": 0}, "on_each_pair's_order": {"agree": 613, "disagree": 4, "too_close_to_tell": 49}, "mean_difference": 0.0451, "mean_absolute_difference_as_percent_of_the_mean_size": 3.9, "mean_absolute_difference_in_changes_between_members_as_percent_of_their_mean_size": 11.6}, "RPBE against r²SCAN+rVV10": {"on_each_member's_sign": {"agree": 9, "disagree": 26, "too_close_to_tell": 3}, "on_each_pair's_order": {"agree": 463, "disagree": 159, "too_close_to_tell": 81}, "mean_difference": 1.55, "mean_absolute_difference_as_percent_of_the_mean_size": 115.3, "mean_absolute_difference_in_changes_between_members_as_percent_of_their_mean_size": 80.2}}}, {"quantity": "the reaction energy, in eV", "methods_and_checks": ["A model of a step in thermal atomic layer etching. Materials and reagents are varied systematically, so this pair needn't be a known or workable etch. A star marks what is bound to the surface. Each gas is the one written molecule, though some would condense or form dimers, as those of Al and Ga do strongly. Plane-wave PAW DFT on slabs in the DFT code, with no zero-point terms. A learned potential proposed the structures, r²SCAN+rVV10 converged them, and any other method is a single point on those. This sort missed our check against the temperatures at which chlorosilanes begin to exchange Cl for F on fluoride powders, which tests only an order. Over 14 cases, the path's highest point over the free reagent in r²SCAN+rVV10 put 16 of 22 like pairs (73%) in the measured order, where the mark was 75% and chance gives 50%. No other reagent or sort of surface was tested. Si(CH₃)₄, which doesn't react, lay above SiCl₄ on 5 of the 5 fluorides that have both values, where the mark was 5 of 6. No single step's measured barrier was found. RPBE has no dispersion term, so can put a state that dispersion binds, as it does a large adsorbed molecule, far too high. The methods' agreement is therefore also counted without it. A search with twice the effort and another seed led DFT to a highest saddle or a product over 0.1 eV lower in 8 of 28 repeated cases (by up to 1.19 eV), and to another sort of outcome in 3. On bare oxides alone, it found a lower one in 4 of 7. "], "members": [{"member": "CaF₂(111)", "note": "F* + Hhfac → hfac* + HF. hfac is hexafluoroacetylacetonate. Its own record lists a doubt.", "r²SCAN+rVV10": 0.07, "HSE06-D3(BJ)": 0.09, "rev-vdW-DF2": 0.29, "RPBE": 1.06, "ωB97M-V": 0.09}, {"member": "GaF₃(01-12) at its fivefold site", "note": "F* + Hhfac → hfac* + HF. hfac is hexafluoroacetylacetonate. Its own record lists a doubt.", "r²SCAN+rVV10": -1.08, "HSE06-D3(BJ)": -0.71, "rev-vdW-DF2": -0.61, "RPBE": 0.7, "ωB97M-V": -1.04}, {"member": "GaF₃(01-12) with one added GaF₃ unit", "note": "F* + Hhfac → hfac* + HF. hfac is hexafluoroacetylacetonate. The surface after is in the lowest form that was found with the ligand on that atom, and not the path's own. In that form the metal atom has moved by 1.8 Å, and the value includes that. Its own record lists a doubt.", "r²SCAN+rVV10": -0.55, "rev-vdW-DF2": -0.48, "RPBE": 0.12, "HSE06-D3(BJ)": -0.49, "ωB97M-V": -0.58}, {"member": "GaN(0001), with three F for every four top Ga atoms", "note": "F* + Hhfac → hfac* + HF. hfac is hexafluoroacetylacetonate. The surface after is in the lowest form that was found with the ligand on that atom, and not the path's own. In that form, 8 of the surface's own F have gone to new sites, and that state's energy includes this, on which the methods can differ much. Its own record lists a doubt.", "r²SCAN+rVV10": -1.41, "rev-vdW-DF2": -1.07, "RPBE": 0.07, "HSE06-D3(BJ)": -1.31, "ωB97M-V": -1.5}, {"member": "HfF₄(-111)", "note": "F* + Hhfac → hfac* + HF. hfac is hexafluoroacetylacetonate.", "r²SCAN+rVV10": -0.63, "HSE06-D3(BJ)": -0.52, "rev-vdW-DF2": -0.36, "RPBE": 0.54, "ωB97M-V": -0.65}, {"member": "HfF₄(100)", "note": "F* + Hhfac → hfac* + HF. hfac is hexafluoroacetylacetonate. The surface after is in the lowest form that was found with the ligand on that atom, and not the path's own.", "r²SCAN+rVV10": -0.82, "rev-vdW-DF2": -0.48, "RPBE": 0.56, "HSE06-D3(BJ)": -0.67, "ωB97M-V": -0.87}, {"member": "HfF₄(100) with one added HfF₄ unit", "note": "F* + Hhfac → hfac* + HF. hfac is hexafluoroacetylacetonate. The surfaces before and after are each in the lowest form that was found with the ligand on that atom, and not the path's own. In that form, 1 of the surface's own F has gone to a new site, and that state's energy includes this, on which the methods can differ much. Any moves count from a rebuilt surface, 0.09 eV below the prepared one in r²SCAN+rVV10, in which the Hf atom has 6 F as neighbours. r²SCAN+rVV10 chose those forms, and in rev-vdW-DF2, RPBE and HSE06-D3(BJ) the path's own starting surface is lower. Its own record lists a doubt.", "r²SCAN+rVV10": -0.57, "rev-vdW-DF2": -0.68, "RPBE": -0.59, "HSE06-D3(BJ)": -0.74, "ωB97M-V": -0.61}, {"member": "InF₃(01-12)", "note": "F* + Hhfac → hfac* + HF. hfac is hexafluoroacetylacetonate. The surface after is in the lowest form that was found with the ligand on that atom, and not the path's own. Its own record lists a doubt.", "r²SCAN+rVV10": -0.4, "rev-vdW-DF2": -0.19, "RPBE": 0.58, "HSE06-D3(BJ)": -0.34, "ωB97M-V": -0.43}, {"member": "LaF₃(0001)", "note": "F* + Hhfac → hfac* + HF. hfac is hexafluoroacetylacetonate. Its own record lists a doubt.", "r²SCAN+rVV10": -0.36, "HSE06-D3(BJ)": -0.39, "rev-vdW-DF2": -0.19, "RPBE": 0.59, "ωB97M-V": -0.43}, {"member": "LiF(100)", "note": "F* + Hhfac → hfac* + HF. hfac is hexafluoroacetylacetonate. The surface after is in the lowest form that was found with the ligand on that atom, and not the path's own. Its own record lists a doubt.", "r²SCAN+rVV10": 0.64, "rev-vdW-DF2": 0.7, "RPBE": 1.11, "HSE06-D3(BJ)": 0.49, "ωB97M-V": 0.61}, {"member": "MgF₂(110)", "note": "F* + Hhfac → hfac* + HF. hfac is hexafluoroacetylacetonate. The surface after is in the lowest form that was found with the ligand on that atom, and not the path's own. Its own record lists a doubt.", "r²SCAN+rVV10": -0.69, "rev-vdW-DF2": -0.41, "RPBE": 0.62, "HSE06-D3(BJ)": -0.56, "ωB97M-V": -0.7}, {"member": "SnF₄(001)", "note": "F* + Hhfac → hfac* + HF. hfac is hexafluoroacetylacetonate. Its own record lists a doubt.", "r²SCAN+rVV10": -0.04, "HSE06-D3(BJ)": 0.16, "rev-vdW-DF2": 0.14, "RPBE": 1.02, "ωB97M-V": -0.04}, {"member": "YF₃(010)", "note": "F* + Hhfac → hfac* + HF. hfac is hexafluoroacetylacetonate. The surface after is in the lowest form that was found with the ligand on that atom, and not the path's own. Its own record lists a doubt.", "r²SCAN+rVV10": -0.3, "rev-vdW-DF2": -0.08, "RPBE": 0.86, "HSE06-D3(BJ)": -0.22, "ωB97M-V": -0.35}, {"member": "ZnF₂(110)", "note": "F* + Hhfac → hfac* + HF. hfac is hexafluoroacetylacetonate. The surface after is in the lowest form that was found with the ligand on that atom, and not the path's own. Its own record lists a doubt.", "r²SCAN+rVV10": -0.64, "rev-vdW-DF2": -0.26, "RPBE": 0.85, "HSE06-D3(BJ)": -0.39, "ωB97M-V": -0.58}, {"member": "ZnF₂(110) with one added ZnF₂ unit", "note": "F* + Hhfac → hfac* + HF. hfac is hexafluoroacetylacetonate.", "r²SCAN+rVV10": -0.97, "HSE06-D3(BJ)": -0.83, "rev-vdW-DF2": -0.73, "RPBE": 0.0, "ωB97M-V": -0.93}, {"member": "amorphous AlF₃", "note": "F* + Hhfac → hfac* + HF. hfac is hexafluoroacetylacetonate. The surface after is in the lowest form that was found with the ligand on that atom, and not the path's own. Its own record lists a doubt.", "r²SCAN+rVV10": -0.4, "rev-vdW-DF2": -0.27, "RPBE": 0.28, "HSE06-D3(BJ)": -0.31, "ωB97M-V": -0.45}, {"member": "amorphous AlOF", "note": "F* + Hhfac → hfac* + HF. hfac is hexafluoroacetylacetonate. The surfaces before and after are each in the lowest form that was found with the ligand on that atom, and not the path's own. In that form, 1 of the surface's own O has changed site. That state's energy includes this, on which the methods can differ much. Any moves count from a rebuilt surface, 0.21 eV below the prepared one in r²SCAN+rVV10, in which the Al atom has 4 F and 2 O as neighbours. An O and an F have also traded sites about 5 Å from that atom, which gives 0.05 eV of that gain. Its own record lists a doubt.", "r²SCAN+rVV10": -0.29, "rev-vdW-DF2": -0.15, "RPBE": 0.76, "HSE06-D3(BJ)": -0.19, "ωB97M-V": -0.33}, {"member": "amorphous Al₂O₃ with 7.2 F per nm²", "note": "F* + Hhfac → hfac* + HF. hfac is hexafluoroacetylacetonate. It's on the prepared surface, which can rebuild to a lower form. The surface after is in the lowest form that was found with the ligand on that atom, and not the path's own. In that form the metal atom has moved by 2.9 Å, and the value includes that. Its own record lists a doubt.", "r²SCAN+rVV10": -0.71, "rev-vdW-DF2": -0.68, "RPBE": -0.15, "HSE06-D3(BJ)": -0.63, "ωB97M-V": -0.86}, {"member": "amorphous HfF₄", "note": "F* + Hhfac → hfac* + HF. hfac is hexafluoroacetylacetonate. The surface after is in the lowest form that was found with the ligand on that atom, and not the path's own. Its own record lists a doubt.", "r²SCAN+rVV10": -0.64, "rev-vdW-DF2": -0.46, "RPBE": 0.18, "HSE06-D3(BJ)": -0.61, "ωB97M-V": -0.68}, {"member": "amorphous HfOF₂", "note": "F* + Hhfac → hfac* + HF. hfac is hexafluoroacetylacetonate. The surfaces before and after are each in the lowest form that was found with the ligand on that atom, and not the path's own. In that form, 1 of the surface's own F has gone to a new site, and that state's energy includes this, on which the methods can differ much. Any moves count from a rebuilt surface, 0.24 eV below the prepared one in r²SCAN+rVV10, in which the Hf atom has moved 2.1 Å and has 6 F and 1 O as neighbours. r²SCAN+rVV10 chose those forms, and in RPBE the path's own starting surface is lower. Its own record lists a doubt.", "r²SCAN+rVV10": -0.41, "rev-vdW-DF2": -0.32, "RPBE": 0.06, "HSE06-D3(BJ)": -0.45, "ωB97M-V": -0.45}, {"member": "amorphous HfO₂ with 6.7 F per nm²", "note": "F* + Hhfac → hfac* + HF. hfac is hexafluoroacetylacetonate. The whole face can rebuild to a lower form. The surfaces before and after are each in the lowest form that was found with the ligand on that atom, and not the path's own. In that form, 1 of the surface's own O has changed site. That state's energy includes this, on which the methods can differ much. Any moves count from a rebuilt surface, 0.21 eV below the prepared one in r²SCAN+rVV10, in which the Hf atom has 5 F and 1 O as neighbours. An O and an F beside that atom have traded sites. r²SCAN+rVV10 chose those forms, and in rev-vdW-DF2 and RPBE the path's own product is lower. Its own record lists a doubt.", "r²SCAN+rVV10": -0.35, "rev-vdW-DF2": 0.02, "RPBE": 1.34, "HSE06-D3(BJ)": -0.19, "ωB97M-V": -0.5}, {"member": "amorphous SiO₂ with 4.1 F per nm²", "note": "F* + Hhfac → hfac* + HF. hfac is hexafluoroacetylacetonate. It's on the prepared surface, which can rebuild to a lower form. The surface after is in the lowest form that was found with the ligand on that atom, and not the path's own. Its own record lists a doubt.", "r²SCAN+rVV10": 0.74, "rev-vdW-DF2": 0.82, "RPBE": 1.38, "HSE06-D3(BJ)": 0.72, "ωB97M-V": 0.57}, {"member": "amorphous ZrF₄", "note": "F* + Hhfac → hfac* + HF. hfac is hexafluoroacetylacetonate. The surface after is in the lowest form that was found with the ligand on that atom, and not the path's own. Its own record lists a doubt.", "r²SCAN+rVV10": -0.37, "rev-vdW-DF2": -0.18, "RPBE": 0.44, "HSE06-D3(BJ)": -0.34, "ωB97M-V": -0.41}, {"member": "fluorinated bixbyite In₂O₃(111), with 3.4 F per nm²", "note": "F* + Hhfac → hfac* + HF. hfac is hexafluoroacetylacetonate. In the surface after, the ligand is on other atoms. A first search with the ligand held on the reacting atom put it 0.7 eV higher in r²SCAN+rVV10. Its own record lists a doubt.", "r²SCAN+rVV10": -0.77, "HSE06-D3(BJ)": -0.72, "rev-vdW-DF2": -0.43, "RPBE": 0.58, "ωB97M-V": -0.81}, {"member": "fluorinated bixbyite Y₂O₃(111), with 3.1 F per nm²", "note": "F* + Hhfac → hfac* + HF. hfac is hexafluoroacetylacetonate. Once the gas had left, the ligand moved to another atom. A first search with the ligand held on the reacting atom put it 0.6 eV higher in r²SCAN+rVV10. Its own record lists a doubt.", "r²SCAN+rVV10": -0.51, "HSE06-D3(BJ)": -0.6, "rev-vdW-DF2": -0.33, "RPBE": 0.39, "ωB97M-V": -0.57}, {"member": "fluorinated monoclinic HfO₂(-111), with 18.3 F per nm²", "note": "F* + Hhfac → hfac* + HF. hfac is hexafluoroacetylacetonate. It's on the prepared surface, which can rebuild to a lower form. Its own record lists a doubt.", "r²SCAN+rVV10": -0.2, "HSE06-D3(BJ)": -0.22, "rev-vdW-DF2": 0.06, "RPBE": 1.16, "ωB97M-V": -0.29}, {"member": "fluorinated monoclinic ZrO₂(-111), with 18.0 F per nm²", "note": "F* + Hhfac → hfac* + HF. hfac is hexafluoroacetylacetonate. It's on the prepared surface, which can rebuild to a lower form. The surface after is in the lowest form that was found with the ligand on that atom, and not the path's own. Its own record lists a doubt.", "r²SCAN+rVV10": -0.19, "rev-vdW-DF2": 0.03, "RPBE": 1.22, "HSE06-D3(BJ)": -0.12, "ωB97M-V": -0.29}, {"member": "fluorinated rutile SnO₂(110), with 9.3 F per nm²", "note": "F* + Hhfac → hfac* + HF. hfac is hexafluoroacetylacetonate. The gap all but closes on the way. The surface after is in the lowest form that was found with the ligand on that atom, and not the path's own. Its own record lists a doubt.", "r²SCAN+rVV10": 0.27, "rev-vdW-DF2": 0.42, "RPBE": 1.44, "HSE06-D3(BJ)": 0.39}, {"member": "fluorinated wurtzite ZnO(10-10), with 11.9 F per nm²", "note": "F* + Hhfac → hfac* + HF. hfac is hexafluoroacetylacetonate. It's on the prepared surface, which can rebuild to a lower form. The surface after is in the lowest form that was found with the ligand on that atom, and not the path's own. In that form, 1 of the surface's own O has changed site. That state's energy includes this, on which the methods can differ much. Its own record lists a doubt.", "r²SCAN+rVV10": -0.71, "rev-vdW-DF2": -0.3, "RPBE": 0.77, "HSE06-D3(BJ)": -0.44, "ωB97M-V": -0.74}, {"member": "fluorinated α-Al₂O₃(0001), with 10.2 F per nm²", "note": "F* + Hhfac → hfac* + HF. hfac is hexafluoroacetylacetonate. It's on the prepared surface, which can rebuild to a lower form. The surface after is in the lowest form that was found with the ligand on that atom, and not the path's own. Its own record lists a doubt.", "r²SCAN+rVV10": -0.73, "rev-vdW-DF2": -0.49, "RPBE": 0.31, "HSE06-D3(BJ)": -0.66, "ωB97M-V": -0.77}, {"member": "fluorinated α-Al₂O₃(0001), with 15.3 F per nm²", "note": "F* + Hhfac → hfac* + HF. hfac is hexafluoroacetylacetonate. The surface after is in the lowest form that was found with the ligand on that atom, and not the path's own. Its own record lists a doubt.", "r²SCAN+rVV10": 1.45, "rev-vdW-DF2": 1.5, "RPBE": 2.27, "HSE06-D3(BJ)": 1.32, "ωB97M-V": 1.18}, {"member": "fluorinated β-Ga₂O₃(010), with 11.6 F per nm²", "note": "F* + Hhfac → hfac* + HF. hfac is hexafluoroacetylacetonate. It's on the prepared surface, which can rebuild to a lower form. The surface after is in the lowest form that was found with the ligand on that atom, and not the path's own. Its own record lists a doubt. ", "r²SCAN+rVV10": -0.73, "rev-vdW-DF2": -0.43, "RPBE": 0.51, "HSE06-D3(BJ)": -0.59, "ωB97M-V": -0.74}, {"member": "α-AlF₃(01-12) at its fivefold site", "note": "F* + Hhfac → hfac* + HF. hfac is hexafluoroacetylacetonate.", "r²SCAN+rVV10": -1.24, "HSE06-D3(BJ)": -0.94, "rev-vdW-DF2": -0.86, "RPBE": 0.38, "ωB97M-V": -1.2}, {"member": "α-AlF₃(01-12) at its sixfold site", "note": "F* + Hhfac → hfac* + HF. hfac is hexafluoroacetylacetonate. The surface after is in the lowest form that was found with the ligand on that atom, and not the path's own. r²SCAN+rVV10 chose that product, and in RPBE the path's own is lower. Its own record lists a doubt.", "r²SCAN+rVV10": -1.24, "rev-vdW-DF2": -0.86, "RPBE": 0.38, "HSE06-D3(BJ)": -0.94, "ωB97M-V": -1.2}, {"member": "α-AlF₃(01-12) with one added AlF₃ unit", "note": "F* + Hhfac → hfac* + HF. hfac is hexafluoroacetylacetonate. The surface after is in the lowest form that was found with the ligand on that atom, and not the path's own. In that form the metal atom has moved by 1.6 Å, and the value includes that. Its own record lists a doubt.", "r²SCAN+rVV10": -0.66, "rev-vdW-DF2": -0.42, "RPBE": 0.69, "HSE06-D3(BJ)": -0.37, "ωB97M-V": -0.64}, {"member": "α-AlF₃(11-20)", "note": "F* + Hhfac → hfac* + HF. hfac is hexafluoroacetylacetonate. Its own record lists a doubt.", "r²SCAN+rVV10": -1.33, "HSE06-D3(BJ)": -1.12, "rev-vdW-DF2": -1.0, "RPBE": -0.05, "ωB97M-V": -1.32}, {"member": "α-cristobalite SiO₂(101) with 4.9 F per nm²", "note": "F* + Hhfac → hfac* + HF. hfac is hexafluoroacetylacetonate. The surface after is in the lowest form that was found with the ligand on that atom, and not the path's own. Its own record lists a doubt.", "r²SCAN+rVV10": 0.64, "rev-vdW-DF2": 0.71, "RPBE": 1.35, "HSE06-D3(BJ)": 0.62, "ωB97M-V": 0.48}, {"member": "β-Si₃N₄(0001) with 6.0 F and 6.0 NH per nm²", "note": "F* + Hhfac → hfac* + HF. hfac is hexafluoroacetylacetonate. The surface after is in the lowest form that was found with the ligand on that atom, and not the path's own. Its own record lists a doubt.", "r²SCAN+rVV10": 0.62, "rev-vdW-DF2": 0.7, "RPBE": 1.64, "HSE06-D3(BJ)": 0.63, "ωB97M-V": 0.47}, {"member": "β-ZrF₄(-111)", "note": "F* + Hhfac → hfac* + HF. hfac is hexafluoroacetylacetonate. Its own record lists a doubt.", "r²SCAN+rVV10": -0.15, "HSE06-D3(BJ)": -0.17, "rev-vdW-DF2": 0.02, "RPBE": 0.65, "ωB97M-V": -0.18}, {"member": "β-ZrF₄(100)", "note": "F* + Hhfac → hfac* + HF. hfac is hexafluoroacetylacetonate. The surface after is in the lowest form that was found with the ligand on that atom, and not the path's own.", "r²SCAN+rVV10": -0.7, "rev-vdW-DF2": -0.4, "RPBE": 0.62, "HSE06-D3(BJ)": -0.58, "ωB97M-V": -0.74}, {"member": "β-ZrF₄(100) with one added ZrF₄ unit", "note": "F* + Hhfac → hfac* + HF. hfac is hexafluoroacetylacetonate. The surfaces before and after are each in the lowest form that was found with the ligand on that atom, and not the path's own. Any moves count from a rebuilt surface, 0.06 eV below the prepared one in r²SCAN+rVV10, in which the Zr atom has 6 F as neighbours. r²SCAN+rVV10 chose those forms, and in rev-vdW-DF2, RPBE and HSE06-D3(BJ) the path's own starting surface is lower. Its own record lists a doubt.", "r²SCAN+rVV10": -0.49, "rev-vdW-DF2": -0.49, "RPBE": -0.37, "HSE06-D3(BJ)": -0.62, "ωB97M-V": -0.53}], "agreement": {"margin": 0.03, "all methods but RPBE": {"on_each_member's_sign": {"agree": 36, "disagree": 2, "too_close_to_tell": 3}, "on_each_pair's_order": {"agree": 682, "disagree": 67, "too_close_to_tell": 71}}, "all methods": {"on_each_member's_sign": {"agree": 11, "disagree": 29, "too_close_to_tell": 1}, "on_each_pair's_order": {"agree": 564, "disagree": 195, "too_close_to_tell": 61}}, "HSE06-D3(BJ) against r²SCAN+rVV10": {"on_each_member's_sign": {"agree": 40, "disagree": 1}, "on_each_pair's_order": {"agree": 718, "disagree": 38, "too_close_to_tell": 64}, "mean_difference": 0.0802, "mean_absolute_difference_as_percent_of_the_mean_size": 19.2, "mean_absolute_difference_in_changes_between_members_as_percent_of_their_mean_size": 22.9}, "rev-vdW-DF2 against r²SCAN+rVV10": {"on_each_member's_sign": {"agree": 36, "disagree": 2, "too_close_to_tell": 3}, "on_each_pair's_order": {"agree": 710, "disagree": 43, "too_close_to_tell": 67}, "mean_difference": 0.211, "mean_absolute_difference_as_percent_of_the_mean_size": 34.5, "mean_absolute_difference_in_changes_between_members_as_percent_of_their_mean_size": 22.9}, "ωB97M-V against r²SCAN+rVV10": {"on_each_member's_sign": {"agree": 40, "disagree": 0}, "on_each_pair's_order": {"agree": 728, "disagree": 5, "too_close_to_tell": 47}, "mean_difference": -0.0473, "mean_absolute_difference_as_percent_of_the_mean_size": 9.6, "mean_absolute_difference_in_changes_between_members_as_percent_of_their_mean_size": 11.4}, "RPBE against r²SCAN+rVV10": {"on_each_member's_sign": {"agree": 11, "disagree": 29, "too_close_to_tell": 1}, "on_each_pair's_order": {"agree": 585, "disagree": 178, "too_close_to_tell": 57}, "mean_difference": 1.05, "mean_absolute_difference_as_percent_of_the_mean_size": 168.1, "mean_absolute_difference_in_changes_between_members_as_percent_of_their_mean_size": 72.6}}}]}